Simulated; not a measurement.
{"material": "Na in Ta at 500 K", "family": "solutes at the grain boundaries of liners, plugs and other chip metals", "design": {"metal": "Ta", "solute": "Na", "kelvin": 500}, "subject": "A solute's segregation to high-angle grain boundaries of a metal", "method": "The DFT code: r²SCAN with PAW at 420 eV and Gaussian smearing of 0.2 eV, extrapolated to none, with spin where the host is Co, and a starting spin on solutes that may keep one. One solute lies in a crystal of 96 to 128 atoms, or at one of three high-angle boundaries in a periodic bicrystal of 80 to 112. The learned potential PET-OMat (or PET-MAD, for Ti, and for O and F in Co, Mo and W) picks up to four sites at each, and DFT relaxes them. The boundaries' widths, the harmonic vibrations and the thermal expansion come from such a potential. White and Coghlan's isotherm combines the sites. Each energy is corrected, from DFT's stress, for the strain that the cell would release if the grain could swell or the boundary widen. The boundary's stiffness is the potential's.", "check_against_measurements": {"summary": "No usable free energy of one solute was found measured in any of these metals, so the checks are on others. On fourteen pairs in Cu, Ni, Al, Pt and Nb, the change between two solutes was 0.28 eV off, against 0.46 for predicting no change, and on ten in Fe it was 0.55 against 0.35, mostly since P and S were 1.1 and 0.7 eV too strong, with nearly every large change in the right direction. The measured values were about 0.6 of ours, so the error grows with the strength. Four pairs in hcp metals were checked, which is too few for a verdict. Ca and Y in Mg (−0.37 and −0.25 eV) were near the −0.32 and −0.27 that we derived from single boundaries' profiles (Mouhib 2024, whose own value from the peak is about −0.16, and Robson 2016). Co and Cr in Zr were too strong by 1.2 and 0.5 eV, against tracer diffusion's −0.07 and 0 (Corvalán Moya 2007), and the cause is unchecked. In an as-grown Ru film, which needn't be at equilibrium, one impurity that segregates in our calculation wasn't enriched at the boundaries (Wang and co-workers). Nothing checks the deepest site or the added volume, and the clean boundaries' energies, which the reports print, failed a check against hot metals, by threefold in W and Mo.", "properties": {"free energy of segregation to the boundaries": {"bar": "unchecked", "least_change_taken_as_resolved": "0.7 eV"}}, "failed": {"a clean boundary's energy": "an error in a change of 0.60 in the logarithm, against a bar of 0.30 and 0.50 for predicting no change"}}, "limits": "Three ordered boundaries stand for a polycrystal's. The sites fill independently, so solutes neither attract nor repel one another, beyond their own images 5 to 10 Å away. Whether the solute would dissolve or precipitate isn't tested. A site is set aside if the boundary rebuilds around it and stays so without the solute. In the small cell one grain can slide about 1 Å towards a solute. Such sites are kept, and their number is rough. A solute with no preference comes out near −0.05 eV, since the sites that are counted can make several monolayers. The boundaries in Ti, hcp Co and Au include twins or other boundaries of low energy, since some that are more general rebuild in the potential. r²SCAN in the DFT code gives hcp Co a fault of −75 mJ/m², against a measured 27 (Korner 1983), and magnetises Pd, which is held nonmagnetic here. The causes are unchecked. A solute with spin starts from one state in each cell, and no lower one is sought. In test cells of non-magnetic metals, of which only Cu's had a grain boundary, other starts lowered none by more than 0.13 eV, except Co in Au (0.7 eV). At the twist boundaries of Ti and hcp Co, the k-mesh lacks some of the cell's symmetry along its long axis, which the DFT code may warn of. The effect wasn't measured.", "values": [{"property": "volume that one dissolved atom adds", "value": 3.05, "unit": "Å³"}, {"property": "free energy of segregation to the boundaries", "value": -1.061, "unit": "eV"}, {"property": "segregation energy at the deepest site that was calculated", "value": -1.031, "unit": "eV"}], "free_energy_of_segregation_eV_by_kelvin": {"400": -1.05, "500": -1.061, "600": -1.074, "700": -1.088, "800": -1.104, "900": -1.12}, "report": "Ta is bcc here, with a = 3.305 Å and a bulk modulus of 202 GPa.\nIn the grain, Na (in place of one Ta, 14 neighbours at 2.93–3.35 Å and the next at 4.67) changes the volume by +3.05 Å³, or +17% of one Ta atom's. The learned potential PET-OMat relaxed that cell, and r²SCAN relaxed it further.\nThe energy to move one Na from the grain to each site, without vibrations, so that a negative one attracts it. The learned potential PET-OMat picked and first relaxed these sites, and r²SCAN in the DFT code relaxed them further wherever its forces asked for that. A site's number names a place in that clean boundary, and is the same for every solute in this metal. Its count can take in other sites that are nearly alike.\n  Σ11(332) tilt, clean 1.24 J/m² at 0 K:\n    -1.03 eV, counted as 15.6 sites/nm² (in place of one Ta, with the grains slid, 12 neighbours at 2.94–3.35 Å and the next at 3.68)\n    -0.62 eV, counted as 15.6 sites/nm² (in place of one Ta, 0.0 Å from site 1, with like sites only 3.05 Å apart, 12 neighbours at 2.69–3.21 Å and the next at 4.30)\n  Σ5(310) tilt, clean 1.55 J/m² at 0 K:\n    -1.03 eV, counted as 11.6 sites/nm² (in place of one Ta, 0.1 Å from site 1, with like sites only 2.94 Å apart, 3 neighbours at 2.72–2.91 Å and the next at 3.11)\n    -0.93 eV, counted as 11.6 sites/nm² (in place of one Ta, 0.3 Å from site 2, 13 neighbours at 2.68–3.58 Å and the next at 4.23)\n    -0.61 eV, counted as 11.6 sites/nm² (in place of one Ta, 0.3 Å from site 3, 14 neighbours at 2.79–3.62 Å and the next at 4.13), with an unstable mode in the potential\n  Σ5(210) tilt, clean 1.50 J/m² at 0 K:\n    -0.92 eV, counted as 8.2 sites/nm² (in place of one Ta, 0.1 Å from site 3, with like sites only 2.63 Å apart, 12 neighbours at 2.67–3.43 Å and the next at 4.16)\n    -0.69 eV, counted as 4.1 sites/nm² (in place of one Ta, 0.0 Å from site 2, 12 neighbours at 2.78–3.32 Å and the next at 4.44)\n    -0.68 eV, counted as 4.1 sites/nm² (in place of one Ta, 0.0 Å from site 1, 16 neighbours at 2.93–3.81 Å and the next at 4.82)\nTo the three boundaries together, at 500 K and a quarter of a monolayer, the free energy of segregation is -1.06 eV. It would be -1.01 without the vibrations and thermal expansion, which are the learned potential's, on the structures that it relaxed.", "cells": [{"cell": "clean grain", "k_mesh": [4, 4, 4], "energy_eV": -1272872.4726593425, "stress_GPa": [[-0.051, 0.0, -0.0], [0.0, -0.051, 0.0], [-0.0, 0.0, -0.051]], "total_site_moment_bohr_magnetons": 0.0, "start_made_by": "the ideal lattice", "start_angstrom": {"symbols": ["Ta", "Ta", "Ta", "Ta", "Ta", "Ta", "Ta", "Ta", "Ta", "Ta", "Ta", "Ta", "Ta", "Ta", "Ta", "Ta", "Ta", "Ta", "Ta", "Ta", "Ta", "Ta", "Ta", "Ta", "Ta", "Ta", "Ta", "Ta", "Ta", "Ta", "Ta", "Ta", "Ta", "Ta", "Ta", "Ta", "Ta", "Ta", "Ta", "Ta", "Ta", "Ta", "Ta", "Ta", "Ta", "Ta", "Ta", "Ta", "Ta", "Ta", "Ta", "Ta", "Ta", "Ta", "Ta", "Ta", "Ta", "Ta", "Ta", "Ta", "Ta", "Ta", "Ta", "Ta", "Ta", "Ta", "Ta", "Ta", "Ta", "Ta", "Ta", "Ta", "Ta", "Ta", "Ta", "Ta", "Ta", "Ta", "Ta", "Ta", "Ta", "Ta", "Ta", "Ta", "Ta", "Ta", "Ta", "Ta", "Ta", "Ta", "Ta", "Ta", "Ta", "Ta", "Ta", "Ta", "Ta", "Ta", "Ta", "Ta", "Ta", "Ta", "Ta", "Ta", "Ta", "Ta", "Ta", "Ta", "Ta", "Ta", "Ta", "Ta", "Ta", "Ta", "Ta", "Ta", "Ta", "Ta", "Ta", "Ta", "Ta", "Ta", "Ta", "Ta", "Ta", "Ta", "Ta", "Ta"], "cell": [[13.2208, 0.0, 0.0], [0.0, 13.2208, 0.0], [0.0, 0.0, 13.2208]], "positions": [[0.0, 0.0, 0.0], [1.6526, 1.6526, 1.6526], [0.0, 0.0, 3.3052], [1.6526, 1.6526, 4.9578], [0.0, 0.0, 6.6104], [1.6526, 1.6526, 8.263], [0.0, 0.0, 9.9156], [1.6526, 1.6526, 11.5682], [0.0, 3.3052, 0.0], [1.6526, 4.9578, 1.6526], [0.0, 3.3052, 3.3052], [1.6526, 4.9578, 4.9578], [0.0, 3.3052, 6.6104], [1.6526, 4.9578, 8.263], [0.0, 3.3052, 9.9156], [1.6526, 4.9578, 11.5682], [0.0, 6.6104, 0.0], [1.6526, 8.263, 1.6526], [0.0, 6.6104, 3.3052], [1.6526, 8.263, 4.9578], [0.0, 6.6104, 6.6104], [1.6526, 8.263, 8.263], [0.0, 6.6104, 9.9156], [1.6526, 8.263, 11.5682], [0.0, 9.9156, 0.0], [1.6526, 11.5682, 1.6526], [0.0, 9.9156, 3.3052], [1.6526, 11.5682, 4.9578], [0.0, 9.9156, 6.6104], [1.6526, 11.5682, 8.263], [0.0, 9.9156, 9.9156], [1.6526, 11.5682, 11.5682], [3.3052, 0.0, 0.0], [4.9578, 1.6526, 1.6526], [3.3052, 0.0, 3.3052], [4.9578, 1.6526, 4.9578], [3.3052, 0.0, 6.6104], [4.9578, 1.6526, 8.263], [3.3052, 0.0, 9.9156], [4.9578, 1.6526, 11.5682], [3.3052, 3.3052, 0.0], [4.9578, 4.9578, 1.6526], [3.3052, 3.3052, 3.3052], [4.9578, 4.9578, 4.9578], [3.3052, 3.3052, 6.6104], [4.9578, 4.9578, 8.263], [3.3052, 3.3052, 9.9156], [4.9578, 4.9578, 11.5682], [3.3052, 6.6104, 0.0], [4.9578, 8.263, 1.6526], [3.3052, 6.6104, 3.3052], [4.9578, 8.263, 4.9578], [3.3052, 6.6104, 6.6104], [4.9578, 8.263, 8.263], [3.3052, 6.6104, 9.9156], [4.9578, 8.263, 11.5682], [3.3052, 9.9156, 0.0], [4.9578, 11.5682, 1.6526], [3.3052, 9.9156, 3.3052], [4.9578, 11.5682, 4.9578], [3.3052, 9.9156, 6.6104], [4.9578, 11.5682, 8.263], [3.3052, 9.9156, 9.9156], [4.9578, 11.5682, 11.5682], [6.6104, 0.0, 0.0], [8.263, 1.6526, 1.6526], [6.6104, 0.0, 3.3052], [8.263, 1.6526, 4.9578], [6.6104, 0.0, 6.6104], [8.263, 1.6526, 8.263], [6.6104, 0.0, 9.9156], [8.263, 1.6526, 11.5682], [6.6104, 3.3052, 0.0], [8.263, 4.9578, 1.6526], [6.6104, 3.3052, 3.3052], [8.263, 4.9578, 4.9578], [6.6104, 3.3052, 6.6104], [8.263, 4.9578, 8.263], [6.6104, 3.3052, 9.9156], [8.263, 4.9578, 11.5682], [6.6104, 6.6104, 0.0], [8.263, 8.263, 1.6526], [6.6104, 6.6104, 3.3052], [8.263, 8.263, 4.9578], [6.6104, 6.6104, 6.6104], [8.263, 8.263, 8.263], [6.6104, 6.6104, 9.9156], [8.263, 8.263, 11.5682], [6.6104, 9.9156, 0.0], [8.263, 11.5682, 1.6526], [6.6104, 9.9156, 3.3052], [8.263, 11.5682, 4.9578], [6.6104, 9.9156, 6.6104], [8.263, 11.5682, 8.263], [6.6104, 9.9156, 9.9156], [8.263, 11.5682, 11.5682], [9.9156, 0.0, 0.0], [11.5682, 1.6526, 1.6526], [9.9156, 0.0, 3.3052], [11.5682, 1.6526, 4.9578], [9.9156, 0.0, 6.6104], [11.5682, 1.6526, 8.263], [9.9156, 0.0, 9.9156], [11.5682, 1.6526, 11.5682], [9.9156, 3.3052, 0.0], [11.5682, 4.9578, 1.6526], [9.9156, 3.3052, 3.3052], [11.5682, 4.9578, 4.9578], [9.9156, 3.3052, 6.6104], [11.5682, 4.9578, 8.263], [9.9156, 3.3052, 9.9156], [11.5682, 4.9578, 11.5682], [9.9156, 6.6104, 0.0], [11.5682, 8.263, 1.6526], [9.9156, 6.6104, 3.3052], [11.5682, 8.263, 4.9578], [9.9156, 6.6104, 6.6104], [11.5682, 8.263, 8.263], [9.9156, 6.6104, 9.9156], [11.5682, 8.263, 11.5682], [9.9156, 9.9156, 0.0], [11.5682, 11.5682, 1.6526], [9.9156, 9.9156, 3.3052], [11.5682, 11.5682, 4.9578], [9.9156, 9.9156, 6.6104], [11.5682, 11.5682, 8.263], [9.9156, 9.9156, 9.9156], [11.5682, 11.5682, 11.5682]]}, "relaxed_by_dft_angstrom": {"symbols": ["Ta", "Ta", "Ta", "Ta", "Ta", "Ta", "Ta", "Ta", "Ta", "Ta", "Ta", "Ta", "Ta", "Ta", "Ta", "Ta", "Ta", "Ta", "Ta", "Ta", "Ta", "Ta", "Ta", "Ta", "Ta", "Ta", "Ta", "Ta", "Ta", "Ta", "Ta", "Ta", "Ta", "Ta", "Ta", "Ta", "Ta", "Ta", "Ta", "Ta", "Ta", "Ta", "Ta", "Ta", "Ta", "Ta", "Ta", "Ta", "Ta", "Ta", "Ta", "Ta", "Ta", "Ta", "Ta", "Ta", "Ta", "Ta", "Ta", "Ta", "Ta", "Ta", "Ta", "Ta", "Ta", "Ta", "Ta", "Ta", "Ta", "Ta", "Ta", "Ta", "Ta", "Ta", "Ta", "Ta", "Ta", "Ta", "Ta", "Ta", "Ta", "Ta", "Ta", "Ta", "Ta", "Ta", "Ta", "Ta", "Ta", "Ta", "Ta", "Ta", "Ta", "Ta", "Ta", "Ta", "Ta", "Ta", "Ta", "Ta", "Ta", "Ta", "Ta", "Ta", "Ta", "Ta", "Ta", "Ta", "Ta", "Ta", "Ta", "Ta", "Ta", "Ta", "Ta", "Ta", "Ta", "Ta", "Ta", "Ta", "Ta", "Ta", "Ta", "Ta", "Ta", "Ta", "Ta", "Ta"], "cell": [[13.2208, 0.0, 0.0], [0.0, 13.2208, 0.0], [0.0, 0.0, 13.2208]], "positions": [[-0.0, -0.0, -0.0], [1.6526, 1.6526, 1.6526], [-0.0, -0.0, 3.3052], [1.6526, 1.6526, 4.9578], [-0.0, -0.0, 6.6104], [1.6526, 1.6526, 8.263], [-0.0, -0.0, 9.9156], [1.6526, 1.6526, 11.5682], [-0.0, 3.3052, -0.0], [1.6526, 4.9578, 1.6526], [-0.0, 3.3052, 3.3052], [1.6526, 4.9578, 4.9578], [-0.0, 3.3052, 6.6104], [1.6526, 4.9578, 8.263], [-0.0, 3.3052, 9.9156], [1.6526, 4.9578, 11.5682], [-0.0, 6.6104, -0.0], [1.6526, 8.263, 1.6526], [-0.0, 6.6104, 3.3052], [1.6526, 8.263, 4.9578], [-0.0, 6.6104, 6.6104], [1.6526, 8.263, 8.263], [-0.0, 6.6104, 9.9156], [1.6526, 8.263, 11.5682], [-0.0, 9.9156, -0.0], [1.6526, 11.5682, 1.6526], [-0.0, 9.9156, 3.3052], [1.6526, 11.5682, 4.9578], [-0.0, 9.9156, 6.6104], [1.6526, 11.5682, 8.263], [-0.0, 9.9156, 9.9156], [1.6526, 11.5682, 11.5682], [3.3052, -0.0, -0.0], [4.9578, 1.6526, 1.6526], [3.3052, -0.0, 3.3052], [4.9578, 1.6526, 4.9578], [3.3052, -0.0, 6.6104], [4.9578, 1.6526, 8.263], [3.3052, -0.0, 9.9156], [4.9578, 1.6526, 11.5682], [3.3052, 3.3052, -0.0], [4.9578, 4.9578, 1.6526], [3.3052, 3.3052, 3.3052], [4.9578, 4.9578, 4.9578], [3.3052, 3.3052, 6.6104], [4.9578, 4.9578, 8.263], [3.3052, 3.3052, 9.9156], [4.9578, 4.9578, 11.5682], [3.3052, 6.6104, -0.0], [4.9578, 8.263, 1.6526], [3.3052, 6.6104, 3.3052], [4.9578, 8.263, 4.9578], [3.3052, 6.6104, 6.6104], [4.9578, 8.263, 8.263], [3.3052, 6.6104, 9.9156], [4.9578, 8.263, 11.5682], [3.3052, 9.9156, -0.0], [4.9578, 11.5682, 1.6526], [3.3052, 9.9156, 3.3052], [4.9578, 11.5682, 4.9578], [3.3052, 9.9156, 6.6104], [4.9578, 11.5682, 8.263], [3.3052, 9.9156, 9.9156], [4.9578, 11.5682, 11.5682], [6.6104, -0.0, -0.0], [8.263, 1.6526, 1.6526], [6.6104, -0.0, 3.3052], [8.263, 1.6526, 4.9578], [6.6104, -0.0, 6.6104], [8.263, 1.6526, 8.263], [6.6104, -0.0, 9.9156], [8.263, 1.6526, 11.5682], [6.6104, 3.3052, -0.0], [8.263, 4.9578, 1.6526], [6.6104, 3.3052, 3.3052], [8.263, 4.9578, 4.9578], [6.6104, 3.3052, 6.6104], [8.263, 4.9578, 8.263], [6.6104, 3.3052, 9.9156], [8.263, 4.9578, 11.5682], [6.6104, 6.6104, -0.0], [8.263, 8.263, 1.6526], [6.6104, 6.6104, 3.3052], [8.263, 8.263, 4.9578], [6.6104, 6.6104, 6.6104], [8.263, 8.263, 8.263], [6.6104, 6.6104, 9.9156], [8.263, 8.263, 11.5682], [6.6104, 9.9156, -0.0], [8.263, 11.5682, 1.6526], [6.6104, 9.9156, 3.3052], [8.263, 11.5682, 4.9578], [6.6104, 9.9156, 6.6104], [8.263, 11.5682, 8.263], [6.6104, 9.9156, 9.9156], [8.263, 11.5682, 11.5682], [9.9156, -0.0, -0.0], [11.5682, 1.6526, 1.6526], [9.9156, -0.0, 3.3052], [11.5682, 1.6526, 4.9578], [9.9156, -0.0, 6.6104], [11.5682, 1.6526, 8.263], [9.9156, -0.0, 9.9156], [11.5682, 1.6526, 11.5682], [9.9156, 3.3052, -0.0], [11.5682, 4.9578, 1.6526], [9.9156, 3.3052, 3.3052], [11.5682, 4.9578, 4.9578], [9.9156, 3.3052, 6.6104], [11.5682, 4.9578, 8.263], [9.9156, 3.3052, 9.9156], [11.5682, 4.9578, 11.5682], [9.9156, 6.6104, -0.0], [11.5682, 8.263, 1.6526], [9.9156, 6.6104, 3.3052], [11.5682, 8.263, 4.9578], [9.9156, 6.6104, 6.6104], [11.5682, 8.263, 8.263], [9.9156, 6.6104, 9.9156], [11.5682, 8.263, 11.5682], [9.9156, 9.9156, -0.0], [11.5682, 11.5682, 1.6526], [9.9156, 9.9156, 3.3052], [11.5682, 11.5682, 4.9578], [9.9156, 9.9156, 6.6104], [11.5682, 11.5682, 8.263], [9.9156, 9.9156, 9.9156], [11.5682, 11.5682, 11.5682]]}}, {"cell": "grain with one Na", "site": "in place of one Ta, 14 neighbours at 2.93–3.35 Å and the next at 4.67", "energy_from_the_grain_eV": 0.0, "k_mesh": [4, 4, 4], "energy_eV": -1264413.2653029878, "stress_GPa": [[-0.318, 0.0, -0.0], [0.0, -0.318, -0.0], [-0.0, -0.0, -0.318]], "total_site_moment_bohr_magnetons": 0.0, "start_made_by": "relaxation in the learned potential PET-OMat", "start_angstrom": {"symbols": ["Na", "Ta", "Ta", "Ta", "Ta", "Ta", "Ta", "Ta", "Ta", "Ta", "Ta", "Ta", "Ta", "Ta", "Ta", "Ta", "Ta", "Ta", "Ta", "Ta", "Ta", "Ta", "Ta", "Ta", "Ta", "Ta", "Ta", "Ta", "Ta", "Ta", "Ta", "Ta", "Ta", "Ta", "Ta", "Ta", "Ta", "Ta", "Ta", "Ta", "Ta", "Ta", "Ta", "Ta", "Ta", "Ta", "Ta", "Ta", "Ta", "Ta", "Ta", "Ta", "Ta", "Ta", "Ta", "Ta", "Ta", "Ta", "Ta", "Ta", "Ta", "Ta", "Ta", "Ta", "Ta", "Ta", "Ta", "Ta", "Ta", "Ta", "Ta", "Ta", "Ta", "Ta", "Ta", "Ta", "Ta", "Ta", "Ta", "Ta", "Ta", "Ta", "Ta", "Ta", "Ta", "Ta", "Ta", "Ta", "Ta", "Ta", "Ta", "Ta", "Ta", "Ta", "Ta", "Ta", "Ta", "Ta", "Ta", "Ta", "Ta", "Ta", "Ta", "Ta", "Ta", "Ta", "Ta", "Ta", "Ta", "Ta", "Ta", "Ta", "Ta", "Ta", "Ta", "Ta", "Ta", "Ta", "Ta", "Ta", "Ta", "Ta", "Ta", "Ta", "Ta", "Ta", "Ta", "Ta"], "cell": [[13.2208, 0.0, 0.0], [0.0, 13.2208, 0.0], [0.0, 0.0, 13.2208]], "positions": [[0.000457, 0.001355, 0.004553], [1.679847, 1.680745, 1.683942], [0.000457, 0.001355, 3.356976], [1.655234, 1.656132, 4.953829], [0.000457, 0.001355, 6.614953], [1.655234, 1.656132, 8.276076], [0.000457, 0.001355, 9.87293], [1.679847, 1.680745, 11.545963], [0.000457, 3.353778, 0.004553], [1.655234, 4.950632, 1.659329], [0.000457, 3.305931, 3.309128], [1.651046, 4.963587, 4.966784], [0.000457, 3.304082, 6.614953], [1.651046, 4.963587, 8.263121], [0.000457, 3.305931, 9.920777], [1.655234, 4.950632, 11.570576], [0.000457, 6.611755, 0.004553], [1.655234, 8.272879, 1.659329], [0.000457, 6.611755, 3.307279], [1.651046, 8.259924, 4.966784], [0.000457, 6.611755, 6.614953], [1.651046, 8.259924, 8.263121], [0.000457, 6.611755, 9.922626], [1.655234, 8.272879, 11.570576], [0.000457, 9.869732, 0.004553], [1.679847, 11.542766, 1.683942], [0.000457, 9.91758, 3.309128], [1.655234, 11.567379, 4.953829], [0.000457, 9.919429, 6.614953], [1.655234, 11.567379, 8.276076], [0.000457, 9.91758, 9.920777], [1.679847, 11.542766, 11.545963], [3.35288, 0.001355, 0.004553], [4.949734, 1.656132, 1.659329], [3.305033, 0.001355, 3.309128], [4.962689, 1.651944, 4.966784], [3.303184, 0.001355, 6.614953], [4.962689, 1.651944, 8.263121], [3.305033, 0.001355, 9.920777], [4.949734, 1.656132, 11.570576], [3.305033, 3.305931, 0.004553], [4.962689, 4.963587, 1.655141], [3.311872, 3.31277, 3.315967], [4.957419, 4.958317, 4.961515], [3.301411, 3.30231, 6.614953], [4.957419, 4.958317, 8.268391], [3.311872, 3.31277, 9.913938], [4.962689, 4.963587, 11.574764], [3.303184, 6.611755, 0.004553], [4.962689, 8.259924, 1.655141], [3.301411, 6.611755, 3.305507], [4.957419, 8.265194, 4.961515], [3.309064, 6.611755, 6.614953], [4.957419, 8.265194, 8.268391], [3.301411, 6.611755, 9.924398], [4.962689, 8.259924, 11.574764], [3.305033, 9.91758, 0.004553], [4.949734, 11.567379, 1.659329], [3.311872, 9.910741, 3.315967], [4.962689, 11.571567, 4.966784], [3.301411, 9.921201, 6.614953], [4.962689, 11.571567, 8.263121], [3.311872, 9.910741, 9.913938], [4.949734, 11.567379, 11.570576], [6.610857, 0.001355, 0.004553], [8.271981, 1.656132, 1.659329], [6.610857, 0.001355, 3.307279], [8.259026, 1.651944, 4.966784], [6.610857, 0.001355, 6.614953], [8.259026, 1.651944, 8.263121], [6.610857, 0.001355, 9.922626], [8.271981, 1.656132, 11.570576], [6.610857, 3.304082, 0.004553], [8.259026, 4.963587, 1.655141], [6.610857, 3.30231, 3.305507], [8.264295, 4.958317, 4.961515], [6.610857, 3.309962, 6.614953], [8.264295, 4.958317, 8.268391], [6.610857, 3.30231, 9.924398], [8.259026, 4.963587, 11.574764], [6.610857, 6.611755, 0.004553], [8.259026, 8.259924, 1.655141], [6.610857, 6.611755, 3.313159], [8.264295, 8.265194, 4.961515], [6.610857, 6.611755, 6.614953], [8.264295, 8.265194, 8.268391], [6.610857, 6.611755, 9.916746], [8.259026, 8.259924, 11.574764], [6.610857, 9.919429, 0.004553], [8.271981, 11.567379, 1.659329], [6.610857, 9.921201, 3.305507], [8.259026, 11.571567, 4.966784], [6.610857, 9.913549, 6.614953], [8.259026, 11.571567, 8.263121], [6.610857, 9.921201, 9.924398], [8.271981, 11.567379, 11.570576], [9.868834, 0.001355, 0.004553], [11.541868, 1.680745, 1.683942], [9.916682, 0.001355, 3.309128], [11.566481, 1.656132, 4.953829], [9.918531, 0.001355, 6.614953], [11.566481, 1.656132, 8.276076], [9.916682, 0.001355, 9.920777], [11.541868, 1.680745, 11.545963], [9.916682, 3.305931, 0.004553], [11.566481, 4.950632, 1.659329], [9.909843, 3.31277, 3.315967], [11.570669, 4.963587, 4.966784], [9.920303, 3.30231, 6.614953], [11.570669, 4.963587, 8.263121], [9.909843, 3.31277, 9.913938], [11.566481, 4.950632, 11.570576], [9.918531, 6.611755, 0.004553], [11.566481, 8.272879, 1.659329], [9.920303, 6.611755, 3.305507], [11.570669, 8.259924, 4.966784], [9.912651, 6.611755, 6.614953], [11.570669, 8.259924, 8.263121], [9.920303, 6.611755, 9.924398], [11.566481, 8.272879, 11.570576], [9.916682, 9.91758, 0.004553], [11.541868, 11.542766, 1.683942], [9.909843, 9.910741, 3.315967], [11.566481, 11.567379, 4.953829], [9.920303, 9.921201, 6.614953], [11.566481, 11.567379, 8.276076], [9.909843, 9.910741, 9.913938], [11.541868, 11.542766, 11.545963]]}, "relaxed_by_dft_angstrom": {"symbols": ["Na", "Ta", "Ta", "Ta", "Ta", "Ta", "Ta", "Ta", "Ta", "Ta", "Ta", "Ta", "Ta", "Ta", "Ta", "Ta", "Ta", "Ta", "Ta", "Ta", "Ta", "Ta", "Ta", "Ta", "Ta", "Ta", "Ta", "Ta", "Ta", "Ta", "Ta", "Ta", "Ta", "Ta", "Ta", "Ta", "Ta", "Ta", "Ta", "Ta", "Ta", "Ta", "Ta", "Ta", "Ta", "Ta", "Ta", "Ta", "Ta", "Ta", "Ta", "Ta", "Ta", "Ta", "Ta", "Ta", "Ta", "Ta", "Ta", "Ta", "Ta", "Ta", "Ta", "Ta", "Ta", "Ta", "Ta", "Ta", "Ta", "Ta", "Ta", "Ta", "Ta", "Ta", "Ta", "Ta", "Ta", "Ta", "Ta", "Ta", "Ta", "Ta", "Ta", "Ta", "Ta", "Ta", "Ta", "Ta", "Ta", "Ta", "Ta", "Ta", "Ta", "Ta", "Ta", "Ta", "Ta", "Ta", "Ta", "Ta", "Ta", "Ta", "Ta", "Ta", "Ta", "Ta", "Ta", "Ta", "Ta", "Ta", "Ta", "Ta", "Ta", "Ta", "Ta", "Ta", "Ta", "Ta", "Ta", "Ta", "Ta", "Ta", "Ta", "Ta", "Ta", "Ta", "Ta", "Ta"], "cell": [[13.2208, 0.0, 0.0], [0.0, 13.2208, 0.0], [0.0, 0.0, 13.2208]], "positions": [[0.000457, 0.001355, 0.004553], [1.694963, 1.695861, 1.699058], [0.000457, 0.001355, 3.356694], [1.655889, 1.656787, 4.959242], [0.000457, 0.001355, 6.614953], [1.655889, 1.656787, 8.270664], [0.000457, 0.001355, 9.873211], [1.694963, 1.695861, 11.530847], [0.000457, 3.353497, 0.004553], [1.655889, 4.956044, 1.659984], [0.000457, 3.303525, 3.306723], [1.648841, 4.961127, 4.964324], [0.000457, 3.308166, 6.614953], [1.648841, 4.961127, 8.265581], [0.000457, 3.303525, 9.923183], [1.655889, 4.956044, 11.569921], [0.000457, 6.611755, 0.004553], [1.655889, 8.267466, 1.659984], [0.000457, 6.611755, 3.311363], [1.648841, 8.262384, 4.964324], [0.000457, 6.611755, 6.614953], [1.648841, 8.262384, 8.265581], [0.000457, 6.611755, 9.918542], [1.655889, 8.267466, 11.569921], [0.000457, 9.870014, 0.004553], [1.694963, 11.52765, 1.699058], [0.000457, 9.919985, 3.306723], [1.655889, 11.566724, 4.959242], [0.000457, 9.915345, 6.614953], [1.655889, 11.566724, 8.270664], [0.000457, 9.919985, 9.923183], [1.694963, 11.52765, 11.530847], [3.352599, 0.001355, 0.004553], [4.955146, 1.656787, 1.659984], [3.302627, 0.001355, 3.306723], [4.960229, 1.64974, 4.964324], [3.307268, 0.001355, 6.614953], [4.960229, 1.64974, 8.265581], [3.302627, 0.001355, 9.923183], [4.955146, 1.656787, 11.569921], [3.302627, 3.303525, 0.004553], [4.960229, 4.961127, 1.652937], [3.315471, 3.316369, 3.319567], [4.959532, 4.96043, 4.963627], [3.299654, 3.300552, 6.614953], [4.959532, 4.96043, 8.266278], [3.315471, 3.316369, 9.910339], [4.960229, 4.961127, 11.576969], [3.307268, 6.611755, 0.004553], [4.960229, 8.262384, 1.652937], [3.299654, 6.611755, 3.303749], [4.959532, 8.263081, 4.963627], [3.311163, 6.611755, 6.614953], [4.959532, 8.263081, 8.266278], [3.299654, 6.611755, 9.926156], [4.960229, 8.262384, 11.576969], [3.302627, 9.919985, 0.004553], [4.955146, 11.566724, 1.659984], [3.315471, 9.907141, 3.319567], [4.960229, 11.573771, 4.964324], [3.299654, 9.922959, 6.614953], [4.960229, 11.573771, 8.265581], [3.315471, 9.907141, 9.910339], [4.955146, 11.566724, 11.569921], [6.610857, 0.001355, 0.004553], [8.266568, 1.656787, 1.659984], [6.610857, 0.001355, 3.311363], [8.261486, 1.64974, 4.964324], [6.610857, 0.001355, 6.614953], [8.261486, 1.64974, 8.265581], [6.610857, 0.001355, 9.918542], [8.266568, 1.656787, 11.569921], [6.610857, 3.308166, 0.004553], [8.261486, 4.961127, 1.652937], [6.610857, 3.300552, 3.303749], [8.262182, 4.96043, 4.963627], [6.610857, 3.312061, 6.614953], [8.262182, 4.96043, 8.266278], [6.610857, 3.300552, 9.926156], [8.261486, 4.961127, 11.576969], [6.610857, 6.611755, 0.004553], [8.261486, 8.262384, 1.652937], [6.610857, 6.611755, 3.315258], [8.262182, 8.263081, 4.963627], [6.610857, 6.611755, 6.614953], [8.262182, 8.263081, 8.266278], [6.610857, 6.611755, 9.914647], [8.261486, 8.262384, 11.576969], [6.610857, 9.915345, 0.004553], [8.266568, 11.566724, 1.659984], [6.610857, 9.922959, 3.303749], [8.261486, 11.573771, 4.964324], [6.610857, 9.91145, 6.614953], [8.261486, 11.573771, 8.265581], [6.610857, 9.922959, 9.926156], [8.266568, 11.566724, 11.569921], [9.869116, 0.001355, 0.004553], [11.526752, 1.695861, 1.699058], [9.919087, 0.001355, 3.306723], [11.565826, 1.656787, 4.959242], [9.914447, 0.001355, 6.614953], [11.565826, 1.656787, 8.270664], [9.919087, 0.001355, 9.923183], [11.526752, 1.695861, 11.530847], [9.919087, 3.303525, 0.004553], [11.565826, 4.956044, 1.659984], [9.906243, 3.316369, 3.319567], [11.572873, 4.961127, 4.964324], [9.922061, 3.300552, 6.614953], [11.572873, 4.961127, 8.265581], [9.906243, 3.316369, 9.910339], [11.565826, 4.956044, 11.569921], [9.914447, 6.611755, 0.004553], [11.565826, 8.267466, 1.659984], [9.922061, 6.611755, 3.303749], [11.572873, 8.262384, 4.964324], [9.910552, 6.611755, 6.614953], [11.572873, 8.262384, 8.265581], [9.922061, 6.611755, 9.926156], [11.565826, 8.267466, 11.569921], [9.919087, 9.919985, 0.004553], [11.526752, 11.52765, 1.699058], [9.906243, 9.907141, 3.319567], [11.565826, 11.566724, 4.959242], [9.922061, 9.922959, 6.614953], [11.565826, 11.566724, 8.270664], [9.906243, 9.907141, 9.910339], [11.526752, 11.52765, 11.530847]]}}, {"cell": "clean Σ11(332) tilt boundary", "k_mesh": [4, 6, 1], "energy_eV": -795537.3763485311, "stress_GPa": [[-1.1712, 0.0, -0.0], [0.0, -0.2354, -0.0], [-0.0, -0.0, 0.5971]], "total_site_moment_bohr_magnetons": 0.0, "start_made_by": "relaxation in the learned potential PET-OMat", "start_angstrom": {"symbols": ["Ta", "Ta", "Ta", "Ta", "Ta", "Ta", "Ta", "Ta", "Ta", "Ta", "Ta", "Ta", "Ta", "Ta", "Ta", "Ta", "Ta", "Ta", "Ta", "Ta", "Ta", "Ta", "Ta", "Ta", "Ta", "Ta", "Ta", "Ta", "Ta", "Ta", "Ta", "Ta", "Ta", "Ta", "Ta", "Ta", "Ta", "Ta", "Ta", "Ta", "Ta", "Ta", "Ta", "Ta", "Ta", "Ta", "Ta", "Ta", "Ta", "Ta", "Ta", "Ta", "Ta", "Ta", "Ta", "Ta", "Ta", "Ta", "Ta", "Ta", "Ta", "Ta", "Ta", "Ta", "Ta", "Ta", "Ta", "Ta", "Ta", "Ta", "Ta", "Ta", "Ta", "Ta", "Ta", "Ta", "Ta", "Ta", "Ta", "Ta"], "cell": [[9.348517, -0.0, 0.0], [0.0, 5.481054, 0.0], [0.0, 0.0, 28.438871]], "positions": [[5.85317, 3.288017, 21.998238], [8.190299, 1.697845, 22.157247], [5.85317, 0.303761, 23.309575], [8.190299, 4.204985, 23.75922], [5.85317, 2.772866, 24.645534], [8.190299, 1.244891, 25.220324], [5.85317, 5.255271, 26.006333], [8.190299, 3.755041, 26.669525], [5.85317, 2.259734, 27.398179], [8.190299, 0.774273, 28.089296], [1.178911, 4.753083, 0.368578], [3.51604, 3.267622, 1.059695], [1.178911, 1.772315, 1.788349], [3.51604, 0.272085, 2.45154], [1.178911, 4.282465, 3.23755], [3.51604, 2.75449, 3.81234], [1.178911, 1.322371, 4.698653], [3.51604, 5.223596, 5.148298], [1.178911, 3.829511, 6.300626], [3.51604, 2.239339, 6.459635], [5.85317, 0.54749, 20.679071], [3.51604, 4.438372, 20.520062], [5.85317, 3.044288, 19.367734], [3.51604, 1.464458, 18.918089], [5.85317, 0.032339, 18.031776], [3.51604, 3.985418, 17.456985], [5.85317, 2.514744, 16.670976], [3.51604, 1.014514, 16.007784], [5.85317, 5.000261, 15.27913], [3.51604, 3.5148, 14.588013], [5.85317, 2.012556, 13.86986], [3.51604, 0.527095, 13.178743], [5.85317, 4.512842, 12.450089], [3.51604, 3.012612, 11.786898], [5.85317, 1.541938, 11.000888], [3.51604, 5.495017, 10.426098], [5.85317, 4.062898, 9.539785], [3.51604, 2.483068, 9.09014], [5.85317, 1.088984, 7.937812], [3.51604, 4.979866, 7.778803], [1.178911, 3.288017, 21.998238], [3.51604, 1.697845, 22.157247], [1.178911, 0.303761, 23.309575], [3.51604, 4.204985, 23.75922], [1.178911, 2.772866, 24.645534], [3.51604, 1.244891, 25.220324], [1.178911, 5.255271, 26.006333], [3.51604, 3.755041, 26.669525], [1.178911, 2.259734, 27.398179], [3.51604, 0.774273, 28.089296], [5.85317, 4.753083, 0.368578], [8.190299, 3.267622, 1.059695], [5.85317, 1.772315, 1.788349], [8.190299, 0.272085, 2.45154], [5.85317, 4.282465, 3.23755], [8.190299, 2.75449, 3.81234], [5.85317, 1.322371, 4.698653], [8.190299, 5.223596, 5.148298], [5.85317, 3.829511, 6.300626], [8.190299, 2.239339, 6.459635], [1.178911, 0.54749, 20.679071], [8.190299, 4.438372, 20.520062], [1.178911, 3.044288, 19.367734], [8.190299, 1.464458, 18.918089], [1.178911, 0.032339, 18.031776], [8.190299, 3.985418, 17.456985], [1.178911, 2.514744, 16.670976], [8.190299, 1.014514, 16.007784], [1.178911, 5.000261, 15.27913], [8.190299, 3.5148, 14.588013], [1.178911, 2.012556, 13.86986], [8.190299, 0.527095, 13.178743], [1.178911, 4.512842, 12.450089], [8.190299, 3.012612, 11.786898], [1.178911, 1.541938, 11.000888], [8.190299, 5.495017, 10.426098], [1.178911, 4.062898, 9.539785], [8.190299, 2.483068, 9.09014], [1.178911, 1.088984, 7.937812], [8.190299, 4.979866, 7.778803]]}, "relaxed_by_dft_angstrom": {"symbols": ["Ta", "Ta", "Ta", "Ta", "Ta", "Ta", "Ta", "Ta", "Ta", "Ta", "Ta", "Ta", "Ta", "Ta", "Ta", "Ta", "Ta", "Ta", "Ta", "Ta", "Ta", "Ta", "Ta", "Ta", "Ta", "Ta", "Ta", "Ta", "Ta", "Ta", "Ta", "Ta", "Ta", "Ta", "Ta", "Ta", "Ta", "Ta", "Ta", "Ta", "Ta", "Ta", "Ta", "Ta", "Ta", "Ta", "Ta", "Ta", "Ta", "Ta", "Ta", "Ta", "Ta", "Ta", "Ta", "Ta", "Ta", "Ta", "Ta", "Ta", "Ta", "Ta", "Ta", "Ta", "Ta", "Ta", "Ta", "Ta", "Ta", "Ta", "Ta", "Ta", "Ta", "Ta", "Ta", "Ta", "Ta", "Ta", "Ta", "Ta"], "cell": [[9.348517, 0.0, 0.0], [0.0, 5.481054, 0.0], [0.0, 0.0, 28.438871]], "positions": [[5.85317, 3.276907, 22.007312], [8.190299, 1.690925, 22.125969], [5.85317, 0.286751, 23.280063], [8.190299, 4.209502, 23.778379], [5.85317, 2.76092, 24.634595], [8.190299, 1.24872, 25.24678], [5.85317, 5.25203, 25.992654], [8.190299, 3.761861, 26.69059], [5.85317, 2.259478, 27.392755], [8.190299, 0.776285, 28.102519], [1.178911, 4.751072, 0.355355], [3.51604, 3.267878, 1.065118], [1.178911, 1.765496, 1.767283], [3.51604, 0.275326, 2.46522], [1.178911, 4.278636, 3.211094], [3.51604, 2.766436, 3.823278], [1.178911, 1.317854, 4.679494], [3.51604, 5.240605, 5.17781], [1.178911, 3.836431, 6.331905], [3.51604, 2.250449, 6.450561], [5.85317, 0.53638, 20.669997], [3.51604, 4.431452, 20.55134], [5.85317, 3.027278, 19.397246], [3.51604, 1.468975, 18.89893], [5.85317, 0.020393, 18.042714], [3.51604, 3.989247, 17.430529], [5.85317, 2.511503, 16.684655], [3.51604, 1.021334, 15.986719], [5.85317, 5.000005, 15.284554], [3.51604, 3.516812, 14.57479], [5.85317, 2.010545, 13.883083], [3.51604, 0.527351, 13.17332], [5.85317, 4.506023, 12.471155], [3.51604, 3.015853, 11.773218], [5.85317, 1.538109, 11.027344], [3.51604, 5.506963, 10.41516], [5.85317, 4.058381, 9.558944], [3.51604, 2.500078, 9.060628], [5.85317, 1.095904, 7.906533], [3.51604, 4.990976, 7.787877], [1.178911, 3.276907, 22.007312], [3.51604, 1.690925, 22.125969], [1.178911, 0.286751, 23.280063], [3.51604, 4.209502, 23.778379], [1.178911, 2.76092, 24.634595], [3.51604, 1.24872, 25.24678], [1.178911, 5.25203, 25.992654], [3.51604, 3.761861, 26.69059], [1.178911, 2.259478, 27.392755], [3.51604, 0.776285, 28.102519], [5.85317, 4.751072, 0.355355], [8.190299, 3.267878, 1.065118], [5.85317, 1.765496, 1.767283], [8.190299, 0.275326, 2.46522], [5.85317, 4.278636, 3.211094], [8.190299, 2.766436, 3.823278], [5.85317, 1.317854, 4.679494], [8.190299, 5.240605, 5.17781], [5.85317, 3.836431, 6.331905], [8.190299, 2.250449, 6.450561], [1.178911, 0.53638, 20.669997], [8.190299, 4.431452, 20.55134], [1.178911, 3.027278, 19.397246], [8.190299, 1.468975, 18.89893], [1.178911, 0.020393, 18.042714], [8.190299, 3.989247, 17.430529], [1.178911, 2.511503, 16.684655], [8.190299, 1.021334, 15.986719], [1.178911, 5.000005, 15.284554], [8.190299, 3.516812, 14.57479], [1.178911, 2.010545, 13.883083], [8.190299, 0.527351, 13.17332], [1.178911, 4.506023, 12.471155], [8.190299, 3.015853, 11.773218], [1.178911, 1.538109, 11.027344], [8.190299, 5.506963, 10.41516], [1.178911, 4.058381, 9.558944], [8.190299, 2.500078, 9.060628], [1.178911, 1.095904, 7.906533], [8.190299, 4.990976, 7.787877]]}}, {"cell": "Σ11(332) tilt boundary with one Na", "site": "in place of one Ta, with the grains slid, 12 neighbours at 2.94–3.35 Å and the next at 3.68", "energy_from_the_grain_eV": -1.03, "k_mesh": [4, 6, 1], "energy_eV": -787079.1898352611, "stress_GPa": [[-1.5254, -0.0, -0.0], [-0.0, -0.5915, 0.064], [-0.0, 0.064, -0.2026]], "total_site_moment_bohr_magnetons": 0.0, "start_made_by": "relaxation in the learned potential PET-OMat", "start_angstrom": {"symbols": ["Ta", "Ta", "Ta", "Ta", "Ta", "Ta", "Ta", "Ta", "Ta", "Ta", "Ta", "Ta", "Ta", "Ta", "Ta", "Ta", "Ta", "Ta", "Ta", "Ta", "Ta", "Ta", "Ta", "Ta", "Ta", "Ta", "Ta", "Ta", "Ta", "Ta", "Ta", "Ta", "Ta", "Ta", "Ta", "Ta", "Ta", "Ta", "Ta", "Ta", "Ta", "Ta", "Ta", "Ta", "Ta", "Ta", "Ta", "Ta", "Ta", "Ta", "Ta", "Ta", "Ta", "Ta", "Ta", "Ta", "Ta", "Ta", "Ta", "Ta", "Ta", "Ta", "Ta", "Ta", "Ta", "Ta", "Ta", "Ta", "Ta", "Ta", "Ta", "Ta", "Ta", "Ta", "Na", "Ta", "Ta", "Ta", "Ta", "Ta"], "cell": [[9.348517, 0.0, 0.0], [0.0, 5.481054, 0.0], [0.0, 0.0, 28.438871]], "positions": [[5.856869, 3.022924, 22.236263], [8.193664, 1.447447, 21.740191], [5.856869, 0.526796, 23.506092], [8.194121, 4.43897, 23.384599], [5.856869, 3.287285, 24.842883], [8.194008, 1.71298, 25.021803], [5.856869, 5.799459, 26.14574], [8.19386, 4.229822, 26.620214], [5.856869, 2.792888, 27.487273], [8.192724, 1.266614, 28.073862], [1.18261, 5.275518, 0.395179], [3.521758, 3.778391, 1.071767], [1.18261, 2.27744, 1.774203], [3.523135, 0.802959, 2.500918], [1.18261, 4.773738, 3.168082], [3.530382, 3.308753, 3.901721], [1.18261, 1.790688, 4.587429], [3.529123, 5.80613, 5.318193], [1.18261, 4.316405, 6.036739], [3.511304, 2.804369, 6.642236], [5.856869, 0.007749, 20.883891], [3.51964, 3.964361, 20.348062], [5.856869, 2.481643, 19.563034], [3.519382, 1.00085, 18.849606], [5.856869, -0.509366, 18.156439], [3.525991, 3.498485, 17.428144], [5.856869, 1.991203, 16.750788], [3.525258, 0.513531, 16.027043], [5.856869, 4.493925, 15.341027], [3.509346, 2.989334, 14.648439], [5.856869, 1.532558, 13.858677], [3.545443, -0.035988, 13.30063], [5.856869, 4.052848, 12.420214], [3.6362, 2.439948, 11.981342], [5.856869, 0.967814, 10.70474], [3.409391, 4.910152, 10.64157], [5.856869, 3.765918, 9.278345], [3.497425, 2.280691, 9.242058], [5.856869, 1.376675, 7.515933], [3.581722, 5.256187, 8.016184], [1.18261, 3.022502, 22.234849], [3.520073, 1.447447, 21.740191], [1.18261, 0.526595, 23.504587], [3.519617, 4.43897, 23.384599], [1.18261, 3.286677, 24.842208], [3.51973, 1.71298, 25.021803], [1.18261, 5.798287, 26.14427], [3.519877, 4.229822, 26.620214], [1.18261, 2.790861, 27.487073], [3.521013, 1.266614, 28.073862], [5.856869, 5.27728, 0.397004], [8.19198, 3.778391, 1.071767], [5.856869, 2.280853, 1.779254], [8.190602, 0.802959, 2.500918], [5.856869, 4.781771, 3.180837], [8.183355, 3.308753, 3.901721], [5.856869, 1.800659, 4.608362], [8.184615, 5.80613, 5.318193], [5.856869, 4.323608, 6.103612], [8.202434, 2.804369, 6.642236], [1.18261, 0.00733, 20.881807], [8.194098, 3.964361, 20.348062], [1.18261, 2.480704, 19.561339], [8.194355, 1.00085, 18.849606], [1.18261, -0.516142, 18.156126], [8.187747, 3.498485, 17.428144], [1.18261, 1.980933, 16.753223], [8.18848, 0.513531, 16.027043], [1.18261, 4.483064, 15.333386], [8.204392, 2.989334, 14.648439], [1.18261, 1.489034, 13.901599], [8.168295, -0.035988, 13.30063], [1.18261, 4.005729, 12.497955], [8.077537, 2.439948, 11.981342], [1.18261, 1.280997, 10.820328], [8.304347, 4.910152, 10.64157], [1.18261, 3.956727, 8.884813], [8.216312, 2.280691, 9.242058], [1.18261, 1.328815, 7.463966], [8.132016, 5.256187, 8.016184]]}, "relaxed_by_dft_angstrom": {"symbols": ["Ta", "Ta", "Ta", "Ta", "Ta", "Ta", "Ta", "Ta", "Ta", "Ta", "Ta", "Ta", "Ta", "Ta", "Ta", "Ta", "Ta", "Ta", "Ta", "Ta", "Ta", "Ta", "Ta", "Ta", "Ta", "Ta", "Ta", "Ta", "Ta", "Ta", "Ta", "Ta", "Ta", "Ta", "Ta", "Ta", "Ta", "Ta", "Ta", "Ta", "Ta", "Ta", "Ta", "Ta", "Ta", "Ta", "Ta", "Ta", "Ta", "Ta", "Ta", "Ta", "Ta", "Ta", "Ta", "Ta", "Ta", "Ta", "Ta", "Ta", "Ta", "Ta", "Ta", "Ta", "Ta", "Ta", "Ta", "Ta", "Ta", "Ta", "Ta", "Ta", "Ta", "Ta", "Na", "Ta", "Ta", "Ta", "Ta", "Ta"], "cell": [[9.348517, 0.0, 0.0], [0.0, 5.481054, 0.0], [0.0, 0.0, 28.438871]], "positions": [[5.856869, 3.015163, 22.25624], [8.19362, 1.457187, 21.757116], [5.856869, 0.527042, 23.521368], [8.193542, 4.423149, 23.402306], [5.856869, 3.273956, 24.856112], [8.193049, 1.690005, 24.975198], [5.856869, 5.773958, 26.128935], [8.193487, 4.219641, 26.617811], [5.856869, 2.774514, 27.477203], [8.194157, 1.26464, 28.086299], [1.18261, 5.267951, 0.390313], [3.519137, 3.781934, 1.08581], [1.18261, 2.279486, 1.788024], [3.520544, 0.798635, 2.49628], [1.18261, 4.772337, 3.178538], [3.526585, 3.29261, 3.894164], [1.18261, 1.780668, 4.597035], [3.529404, 5.783862, 5.286203], [1.18261, 4.300855, 5.997929], [3.521564, 2.795218, 6.654141], [5.856869, 0.004931, 20.903618], [3.518238, 3.975058, 20.295784], [5.856869, 2.493737, 19.549512], [3.516958, 1.002891, 18.853695], [5.856869, -0.497188, 18.159975], [3.52322, 3.497459, 17.449967], [5.856869, 1.992088, 16.759977], [3.524662, 0.513354, 16.048679], [5.856869, 4.49, 15.357973], [3.515111, 3.002701, 14.659546], [5.856869, 1.533756, 13.883491], [3.55971, -0.000296, 13.290425], [5.856869, 4.074101, 12.420392], [3.624311, 2.477545, 11.98552], [5.856869, 1.021988, 10.711342], [3.444904, 4.888021, 10.640426], [5.856869, 3.796364, 9.219984], [3.504295, 2.258208, 9.264665], [5.856869, 1.362381, 7.519841], [3.572603, 5.253044, 8.014419], [1.18261, 3.01652, 22.256999], [3.520118, 1.457187, 21.757116], [1.18261, 0.527451, 23.521148], [3.520195, 4.423149, 23.402306], [1.18261, 3.26799, 24.857413], [3.520688, 1.690005, 24.975198], [1.18261, 5.774952, 26.125187], [3.52025, 4.219641, 26.617811], [1.18261, 2.772308, 27.476118], [3.51958, 1.26464, 28.086299], [5.856869, 5.269577, 0.391861], [8.194601, 3.781934, 1.08581], [5.856869, 2.28158, 1.793274], [8.193194, 0.798635, 2.49628], [5.856869, 4.780429, 3.182625], [8.187152, 3.29261, 3.894164], [5.856869, 1.790236, 4.601783], [8.184333, 5.783862, 5.286203], [5.856869, 4.3027, 6.034143], [8.192173, 2.795218, 6.654141], [1.18261, 0.005259, 20.90293], [8.1955, 3.975058, 20.295784], [1.18261, 2.493675, 19.547695], [8.19678, 1.002891, 18.853695], [1.18261, -0.500922, 18.153491], [8.190517, 3.497459, 17.449967], [1.18261, 1.984151, 16.753148], [8.189076, 0.513354, 16.048679], [1.18261, 4.494422, 15.33813], [8.198627, 3.002701, 14.659546], [1.18261, 1.528444, 13.898825], [8.154028, -0.000296, 13.290425], [1.18261, 4.074657, 12.493423], [8.089426, 2.477545, 11.98552], [1.18261, 1.276895, 10.781373], [8.268833, 4.888021, 10.640426], [1.18261, 3.986654, 8.90281], [8.209443, 2.258208, 9.264665], [1.18261, 1.323567, 7.499645], [8.141134, 5.253044, 8.014419]]}}, {"cell": "Σ11(332) tilt boundary with one Na", "site": "in place of one Ta, 0.0 Å from site 1, with like sites only 3.05 Å apart, 12 neighbours at 2.69–3.21 Å and the next at 4.30", "energy_from_the_grain_eV": -0.618, "k_mesh": [4, 6, 1], "energy_eV": -787078.7887308127, "stress_GPa": [[-1.0339, -0.0, -0.0], [-0.0, -0.3356, 0.0271], [-0.0, 0.0271, 0.3524]], "total_site_moment_bohr_magnetons": 0.0, "start_made_by": "relaxation in the learned potential PET-OMat", "start_angstrom": {"symbols": ["Ta", "Ta", "Ta", "Ta", "Ta", "Ta", "Ta", "Ta", "Ta", "Ta", "Ta", "Ta", "Ta", "Ta", "Ta", "Ta", "Ta", "Ta", "Ta", "Ta", "Ta", "Ta", "Ta", "Ta", "Ta", "Ta", "Ta", "Ta", "Ta", "Ta", "Ta", "Ta", "Ta", "Ta", "Ta", "Ta", "Ta", "Ta", "Ta", "Ta", "Ta", "Ta", "Ta", "Ta", "Ta", "Ta", "Ta", "Ta", "Ta", "Ta", "Ta", "Ta", "Ta", "Ta", "Ta", "Ta", "Ta", "Ta", "Ta", "Na", "Ta", "Ta", "Ta", "Ta", "Ta", "Ta", "Ta", "Ta", "Ta", "Ta", "Ta", "Ta", "Ta", "Ta", "Ta", "Ta", "Ta", "Ta", "Ta", "Ta"], "cell": [[9.348517, 0.0, 0.0], [0.0, 5.481054, 0.0], [0.0, 0.0, 28.438871]], "positions": [[5.856954, 3.269443, 22.007676], [8.193998, 1.681708, 22.138913], [5.855168, 0.274108, 23.276728], [8.193998, 4.197605, 23.782987], [5.854221, 2.747277, 24.632915], [8.193998, 1.237213, 25.246983], [5.854622, 5.238023, 25.989403], [8.193998, 3.748265, 26.688388], [5.849758, 2.243437, 27.391673], [8.193998, 0.759092, 28.085054], [1.195433, 4.740953, 0.354125], [3.51974, 3.249792, 1.072181], [1.180514, 1.756387, 1.777356], [3.51974, 0.258605, 2.469862], [1.165808, 4.258552, 3.238902], [3.51974, 2.763419, 3.839368], [1.186144, 1.288318, 4.684288], [3.51974, 5.279525, 5.192416], [1.199883, 3.91872, 6.362314], [3.51974, 2.332288, 6.461468], [5.857343, 0.545935, 20.668787], [3.51974, 4.441134, 20.569964], [5.856876, 3.04042, 19.398944], [3.51974, 1.479919, 18.908498], [5.856611, 0.031995, 18.045699], [3.51974, 3.998738, 17.440748], [5.855963, 2.522685, 16.691088], [3.51974, 1.031987, 15.995259], [5.858109, 5.010676, 15.293786], [3.51974, 3.530619, 14.582605], [5.853693, 2.021102, 13.893649], [3.51974, 0.539981, 13.180555], [5.851454, 4.523413, 12.484936], [3.51974, 3.030803, 11.783327], [5.871376, 1.557394, 11.04014], [3.51974, 5.52725, 10.430024], [5.878903, 4.06578, 9.551057], [3.51974, 2.530271, 9.071445], [5.843859, 1.110207, 7.972981], [3.51974, 5.054371, 7.796706], [1.182525, 3.269443, 22.007676], [3.51974, 1.683435, 22.139833], [1.184311, 0.274108, 23.276728], [3.51974, 4.199336, 23.785373], [1.185259, 2.747277, 24.632915], [3.51974, 1.238977, 25.252995], [1.184858, 5.238023, 25.989403], [3.51974, 3.751836, 26.69633], [1.189721, 2.243437, 27.391673], [3.51974, 0.761502, 28.112717], [5.844046, 4.740953, 0.354125], [8.193998, 3.249722, 1.020408], [5.858965, 1.756387, 1.777356], [8.193998, 0.239671, 2.430515], [5.873671, 4.258552, 3.238902], [8.193998, 2.70061, 3.714564], [5.853335, 1.288318, 4.684288], [8.193998, 5.138539, 5.092877], [5.839596, 3.91872, 6.362314], [8.193998, 2.230645, 6.412866], [1.182136, 0.545935, 20.668787], [8.193998, 4.439511, 20.565762], [1.182603, 3.04042, 19.398944], [8.193998, 1.479403, 18.907107], [1.182868, 0.031995, 18.045699], [8.193998, 3.998483, 17.43894], [1.183516, 2.522685, 16.691088], [8.193998, 1.032989, 15.996646], [1.18137, 5.010676, 15.293786], [8.193998, 3.528179, 14.58019], [1.185786, 2.021102, 13.893649], [8.193998, 0.541229, 13.18794], [1.188025, 4.523413, 12.484936], [8.193998, 3.034992, 11.79783], [1.168103, 1.557394, 11.04014], [8.193998, 5.5113, 10.417865], [1.160576, 4.06578, 9.551057], [8.193998, 2.483942, 9.103446], [1.19562, 1.110207, 7.972981], [8.193998, 4.991806, 7.802833]]}, "relaxed_by_dft_angstrom": {"symbols": ["Ta", "Ta", "Ta", "Ta", "Ta", "Ta", "Ta", "Ta", "Ta", "Ta", "Ta", "Ta", "Ta", "Ta", "Ta", "Ta", "Ta", "Ta", "Ta", "Ta", "Ta", "Ta", "Ta", "Ta", "Ta", "Ta", "Ta", "Ta", "Ta", "Ta", "Ta", "Ta", "Ta", "Ta", "Ta", "Ta", "Ta", "Ta", "Ta", "Ta", "Ta", "Ta", "Ta", "Ta", "Ta", "Ta", "Ta", "Ta", "Ta", "Ta", "Ta", "Ta", "Ta", "Ta", "Ta", "Ta", "Ta", "Ta", "Ta", "Na", "Ta", "Ta", "Ta", "Ta", "Ta", "Ta", "Ta", "Ta", "Ta", "Ta", "Ta", "Ta", "Ta", "Ta", "Ta", "Ta", "Ta", "Ta", "Ta", "Ta"], "cell": [[9.348517, 0.0, 0.0], [0.0, 5.481054, 0.0], [0.0, 0.0, 28.438871]], "positions": [[5.858148, 3.26869, 22.005577], [8.193998, 1.682083, 22.143363], [5.853049, 0.272284, 23.27743], [8.193998, 4.196947, 23.783141], [5.853184, 2.747382, 24.631035], [8.193998, 1.239576, 25.23971], [5.856917, 5.240226, 25.987626], [8.193998, 3.751118, 26.684977], [5.849628, 2.250323, 27.391444], [8.193998, 0.761159, 28.081519], [1.191409, 4.743323, 0.352738], [3.51974, 3.259013, 1.080463], [1.179806, 1.762246, 1.778087], [3.51974, 0.264234, 2.468203], [1.165428, 4.261229, 3.230682], [3.51974, 2.771755, 3.845197], [1.197918, 1.293261, 4.687943], [3.51974, 5.297795, 5.186304], [1.182107, 3.933314, 6.31599], [3.51974, 2.373595, 6.495952], [5.858146, 0.541967, 20.670371], [3.51974, 4.437806, 20.570233], [5.858563, 3.035176, 19.397605], [3.51974, 1.473931, 18.910703], [5.856784, 0.027209, 18.046849], [3.51974, 3.99678, 17.440701], [5.856596, 2.519767, 16.692993], [3.51974, 1.029295, 15.99734], [5.860493, 5.011289, 15.296401], [3.51974, 3.529004, 14.590726], [5.858722, 2.02329, 13.891614], [3.51974, 0.538276, 13.184241], [5.858836, 4.518403, 12.478456], [3.51974, 3.020308, 11.804567], [5.867281, 1.54349, 11.037787], [3.51974, 5.492903, 10.44201], [5.876515, 4.055865, 9.547577], [3.51974, 2.502784, 9.120183], [5.846675, 1.103042, 7.994347], [3.51974, 5.056934, 7.796685], [1.181331, 3.26869, 22.005577], [3.51974, 1.682367, 22.143366], [1.18643, 0.272284, 23.27743], [3.51974, 4.198647, 23.788165], [1.186296, 2.747382, 24.631035], [3.51974, 1.240694, 25.255991], [1.182562, 5.240226, 25.987626], [3.51974, 3.757892, 26.695543], [1.189851, 2.250323, 27.391444], [3.51974, 0.773585, 28.113069], [5.84807, 4.743323, 0.352738], [8.193998, 3.258109, 1.023438], [5.859674, 1.762246, 1.778087], [8.193998, 0.242729, 2.427182], [5.874051, 4.261229, 3.230682], [8.193998, 2.708687, 3.725137], [5.841561, 1.293261, 4.687943], [8.193998, 5.155595, 5.078967], [5.857372, 3.933314, 6.31599], [8.193998, 2.231046, 6.412601], [1.181333, 0.541967, 20.670371], [8.193998, 4.434833, 20.561412], [1.180916, 3.035176, 19.397605], [8.193998, 1.473311, 18.907514], [1.182695, 0.027209, 18.046849], [8.193998, 3.993418, 17.438469], [1.182883, 2.519767, 16.692993], [8.193998, 1.033365, 16.000389], [1.178986, 5.011289, 15.296401], [8.193998, 3.532505, 14.580966], [1.180758, 2.02329, 13.891614], [8.193998, 0.539593, 13.178292], [1.180643, 4.518403, 12.478456], [8.193998, 3.029381, 11.794662], [1.172198, 1.54349, 11.037787], [8.193998, 5.510254, 10.404157], [1.162964, 4.055865, 9.547577], [8.193998, 2.477932, 9.087102], [1.192804, 1.103042, 7.994347], [8.193998, 4.985545, 7.798934]]}}, {"cell": "clean Σ5(310) tilt boundary", "k_mesh": [3, 3, 2], "energy_eV": -1073966.1591123475, "stress_GPa": [[4.445, -0.6152, -0.0], [-0.6152, 2.4712, -0.0], [-0.0, -0.0, -0.3537]], "total_site_moment_bohr_magnetons": 0.0, "start_made_by": "relaxation in the learned potential PET-OMat", "start_angstrom": {"symbols": ["Ta", "Ta", "Ta", "Ta", "Ta", "Ta", "Ta", "Ta", "Ta", "Ta", "Ta", "Ta", "Ta", "Ta", "Ta", "Ta", "Ta", "Ta", "Ta", "Ta", "Ta", "Ta", "Ta", "Ta", "Ta", "Ta", "Ta", "Ta", "Ta", "Ta", "Ta", "Ta", "Ta", "Ta", "Ta", "Ta", "Ta", "Ta", "Ta", "Ta", "Ta", "Ta", "Ta", "Ta", "Ta", "Ta", "Ta", "Ta", "Ta", "Ta", "Ta", "Ta", "Ta", "Ta", "Ta", "Ta", "Ta", "Ta", "Ta", "Ta", "Ta", "Ta", "Ta", "Ta", "Ta", "Ta", "Ta", "Ta", "Ta", "Ta", "Ta", "Ta", "Ta", "Ta", "Ta", "Ta", "Ta", "Ta", "Ta", "Ta", "Ta", "Ta", "Ta", "Ta", "Ta", "Ta", "Ta", "Ta", "Ta", "Ta", "Ta", "Ta", "Ta", "Ta", "Ta", "Ta", "Ta", "Ta", "Ta", "Ta", "Ta", "Ta", "Ta", "Ta", "Ta", "Ta", "Ta", "Ta"], "cell": [[9.9156, 0.0, 0.0], [0.0, 10.45196, 0.0], [0.0, 0.0, 19.384134]], "positions": [[1.905677, 3.169323, 15.113275], [3.270764, 1.072866, 16.340495], [3.306898, 4.195458, 17.277204], [1.675744, 2.128927, 18.342843], [9.922451, 0.007897, 19.390489], [3.295758, 3.112848, 1.054], [1.664604, 1.046316, 2.11964], [1.700738, 4.168909, 3.056348], [3.065825, 2.072451, 4.283569], [1.079377, 0.556333, 13.975636], [4.097064, 3.685856, 12.748415], [2.480598, 1.582468, 11.811707], [2.502044, 4.741917, 10.746067], [0.833151, 2.620887, 9.698422], [2.469458, 0.499858, 8.650776], [2.490904, 3.659306, 7.585136], [0.874438, 1.555919, 6.648428], [3.892125, 4.685441, 5.421208], [3.558277, 8.395303, 15.113275], [4.923364, 6.298846, 16.340495], [4.959498, 9.421438, 17.277204], [3.328344, 7.354907, 18.342843], [1.659451, 5.233877, 19.390489], [4.948358, 8.338828, 1.054], [3.317204, 6.272296, 2.11964], [3.353338, 9.394889, 3.056348], [4.718425, 7.298431, 4.283569], [2.731977, 5.782313, 13.975636], [5.749664, 8.911836, 12.748415], [4.133198, 6.808448, 11.811707], [4.154644, 9.967897, 10.746067], [2.485751, 7.846867, 9.698422], [4.122058, 5.725838, 8.650776], [4.143504, 8.885286, 7.585136], [2.527038, 6.781899, 6.648428], [5.544725, 9.911421, 5.421208], [5.210877, 3.169323, 15.113275], [6.575964, 1.072866, 16.340495], [6.612098, 4.195458, 17.277204], [4.980944, 2.128927, 18.342843], [3.312051, 0.007897, 19.390489], [6.600958, 3.112848, 1.054], [4.969804, 1.046316, 2.11964], [5.005938, 4.168909, 3.056348], [6.371025, 2.072451, 4.283569], [4.384577, 0.556333, 13.975636], [7.402264, 3.685856, 12.748415], [5.785798, 1.582468, 11.811707], [5.807244, 4.741917, 10.746067], [4.138351, 2.620887, 9.698422], [5.774658, 0.499858, 8.650776], [5.796104, 3.659306, 7.585136], [4.179638, 1.555919, 6.648428], [7.197325, 4.685441, 5.421208], [6.863477, 8.395303, 15.113275], [8.228564, 6.298846, 16.340495], [8.264698, 9.421438, 17.277204], [6.633544, 7.354907, 18.342843], [4.964651, 5.233877, 19.390489], [8.253558, 8.338828, 1.054], [6.622404, 6.272296, 2.11964], [6.658538, 9.394889, 3.056348], [8.023625, 7.298431, 4.283569], [6.037177, 5.782313, 13.975636], [9.054864, 8.911836, 12.748415], [7.438398, 6.808448, 11.811707], [7.459844, 9.967897, 10.746067], [5.790951, 7.846867, 9.698422], [7.427258, 5.725838, 8.650776], [7.448704, 8.885286, 7.585136], [5.832238, 6.781899, 6.648428], [8.849925, 9.911421, 5.421208], [8.516077, 3.169323, 15.113275], [9.881164, 1.072866, 16.340495], [9.917298, 4.195458, 17.277204], [8.286144, 2.128927, 18.342843], [6.617251, 0.007897, 19.390489], [9.906158, 3.112848, 1.054], [8.275004, 1.046316, 2.11964], [8.311138, 4.168909, 3.056348], [9.676225, 2.072451, 4.283569], [7.689777, 0.556333, 13.975636], [0.791864, 3.685856, 12.748415], [9.090998, 1.582468, 11.811707], [9.112444, 4.741917, 10.746067], [7.443551, 2.620887, 9.698422], [9.079858, 0.499858, 8.650776], [9.101304, 3.659306, 7.585136], [7.484838, 1.555919, 6.648428], [0.586925, 4.685441, 5.421208], [0.253077, 8.395303, 15.113275], [1.618164, 6.298846, 16.340495], [1.654298, 9.421438, 17.277204], [0.023144, 7.354907, 18.342843], [8.269851, 5.233877, 19.390489], [1.643158, 8.338828, 1.054], [9.927604, 6.272296, 2.11964], [0.048138, 9.394889, 3.056348], [1.413225, 7.298431, 4.283569], [9.342377, 5.782313, 13.975636], [2.444464, 8.911836, 12.748415], [0.827998, 6.808448, 11.811707], [0.849444, 9.967897, 10.746067], [9.096151, 7.846867, 9.698422], [0.816858, 5.725838, 8.650776], [0.838304, 8.885286, 7.585136], [9.137438, 6.781899, 6.648428], [2.239525, 9.911421, 5.421208]]}, "relaxed_by_dft_angstrom": {"symbols": ["Ta", "Ta", "Ta", "Ta", "Ta", "Ta", "Ta", "Ta", "Ta", "Ta", "Ta", "Ta", "Ta", "Ta", "Ta", "Ta", "Ta", "Ta", "Ta", "Ta", "Ta", "Ta", "Ta", "Ta", "Ta", "Ta", "Ta", "Ta", "Ta", "Ta", "Ta", "Ta", "Ta", "Ta", "Ta", "Ta", "Ta", "Ta", "Ta", "Ta", "Ta", "Ta", "Ta", "Ta", "Ta", "Ta", "Ta", "Ta", "Ta", "Ta", "Ta", "Ta", "Ta", "Ta", "Ta", "Ta", "Ta", "Ta", "Ta", "Ta", "Ta", "Ta", "Ta", "Ta", "Ta", "Ta", "Ta", "Ta", "Ta", "Ta", "Ta", "Ta", "Ta", "Ta", "Ta", "Ta", "Ta", "Ta", "Ta", "Ta", "Ta", "Ta", "Ta", "Ta", "Ta", "Ta", "Ta", "Ta", "Ta", "Ta", "Ta", "Ta", "Ta", "Ta", "Ta", "Ta", "Ta", "Ta", "Ta", "Ta", "Ta", "Ta", "Ta", "Ta", "Ta", "Ta", "Ta", "Ta"], "cell": [[9.9156, 0.0, 0.0], [0.0, 10.45196, 0.0], [0.0, 0.0, 19.384134]], "positions": [[1.894236, 3.07881, 15.076923], [3.283706, 1.064273, 16.367725], [3.313852, 4.16955, 17.258926], [1.668382, 2.124021, 18.364263], [9.922451, 0.007897, 19.390489], [3.30312, 3.117753, 1.03258], [1.65765, 1.072225, 2.137918], [1.687796, 4.177501, 3.029118], [3.077266, 2.162964, 4.31992], [1.067936, 0.46582, 14.011987], [4.110006, 3.677263, 12.721185], [2.487552, 1.55656, 11.829985], [2.494682, 4.737011, 10.724647], [0.833151, 2.620887, 9.698422], [2.47682, 0.504763, 8.672196], [2.48395, 3.685215, 7.566859], [0.861496, 1.564511, 6.675658], [3.903566, 4.775954, 5.384856], [3.546836, 8.30479, 15.076923], [4.936306, 6.290253, 16.367725], [4.966452, 9.39553, 17.258926], [3.320982, 7.350001, 18.364263], [1.659451, 5.233877, 19.390489], [4.95572, 8.343733, 1.03258], [3.31025, 6.298205, 2.137918], [3.340396, 9.403481, 3.029118], [4.729866, 7.388944, 4.31992], [2.720536, 5.6918, 14.011987], [5.762606, 8.903243, 12.721185], [4.140152, 6.78254, 11.829985], [4.147282, 9.962991, 10.724647], [2.485751, 7.846867, 9.698422], [4.12942, 5.730743, 8.672196], [4.13655, 8.911195, 7.566859], [2.514096, 6.790491, 6.675658], [5.556166, 10.001934, 5.384856], [5.199436, 3.07881, 15.076923], [6.588906, 1.064273, 16.367725], [6.619052, 4.16955, 17.258926], [4.973582, 2.124021, 18.364263], [3.312051, 0.007897, 19.390489], [6.60832, 3.117753, 1.03258], [4.96285, 1.072225, 2.137918], [4.992996, 4.177501, 3.029118], [6.382466, 2.162964, 4.31992], [4.373136, 0.46582, 14.011987], [7.415206, 3.677263, 12.721185], [5.792752, 1.55656, 11.829985], [5.799882, 4.737011, 10.724647], [4.138351, 2.620887, 9.698422], [5.78202, 0.504763, 8.672196], [5.78915, 3.685215, 7.566859], [4.166696, 1.564511, 6.675658], [7.208766, 4.775954, 5.384856], [6.852036, 8.30479, 15.076923], [8.241506, 6.290253, 16.367725], [8.271652, 9.39553, 17.258926], [6.626182, 7.350001, 18.364263], [4.964651, 5.233877, 19.390489], [8.26092, 8.343733, 1.03258], [6.61545, 6.298205, 2.137918], [6.645596, 9.403481, 3.029118], [8.035066, 7.388944, 4.31992], [6.025736, 5.6918, 14.011987], [9.067806, 8.903243, 12.721185], [7.445352, 6.78254, 11.829985], [7.452482, 9.962991, 10.724647], [5.790951, 7.846867, 9.698422], [7.43462, 5.730743, 8.672196], [7.44175, 8.911195, 7.566859], [5.819296, 6.790491, 6.675658], [8.861366, 10.001934, 5.384856], [8.504636, 3.07881, 15.076923], [9.894106, 1.064273, 16.367725], [9.924252, 4.16955, 17.258926], [8.278782, 2.124021, 18.364263], [6.617251, 0.007897, 19.390489], [9.91352, 3.117753, 1.03258], [8.26805, 1.072225, 2.137918], [8.298196, 4.177501, 3.029118], [9.687666, 2.162964, 4.31992], [7.678336, 0.46582, 14.011987], [0.804806, 3.677263, 12.721185], [9.097952, 1.55656, 11.829985], [9.105082, 4.737011, 10.724647], [7.443551, 2.620887, 9.698422], [9.08722, 0.504763, 8.672196], [9.09435, 3.685215, 7.566859], [7.471896, 1.564511, 6.675658], [0.598366, 4.775954, 5.384856], [0.241636, 8.30479, 15.076923], [1.631106, 6.290253, 16.367725], [1.661252, 9.39553, 17.258926], [0.015782, 7.350001, 18.364263], [8.269851, 5.233877, 19.390489], [1.65052, 8.343733, 1.03258], [9.92065, 6.298205, 2.137918], [0.035196, 9.403481, 3.029118], [1.424666, 7.388944, 4.31992], [9.330936, 5.6918, 14.011987], [2.457406, 8.903243, 12.721185], [0.834952, 6.78254, 11.829985], [0.842082, 9.962991, 10.724647], [9.096151, 7.846867, 9.698422], [0.82422, 5.730743, 8.672196], [0.83135, 8.911195, 7.566859], [9.124496, 6.790491, 6.675658], [2.250966, 10.001934, 5.384856]]}}, {"cell": "Σ5(310) tilt boundary with one Na", "site": "in place of one Ta, 0.1 Å from site 1, with like sites only 2.94 Å apart, 3 neighbours at 2.72–2.91 Å and the next at 3.11", "energy_from_the_grain_eV": -1.031, "k_mesh": [3, 3, 2], "energy_eV": -1065507.9831993901, "stress_GPa": [[3.4502, -0.3184, -0.1311], [-0.3184, 1.5347, -0.226], [-0.1311, -0.226, -0.5979]], "total_site_moment_bohr_magnetons": 0.0, "start_made_by": "relaxation in the learned potential PET-OMat", "start_angstrom": {"symbols": ["Ta", "Ta", "Ta", "Ta", "Ta", "Ta", "Ta", "Ta", "Ta", "Ta", "Ta", "Ta", "Ta", "Ta", "Ta", "Ta", "Ta", "Ta", "Ta", "Ta", "Ta", "Ta", "Ta", "Ta", "Ta", "Ta", "Ta", "Ta", "Ta", "Ta", "Ta", "Ta", "Ta", "Ta", "Ta", "Ta", "Ta", "Ta", "Ta", "Ta", "Ta", "Ta", "Ta", "Ta", "Ta", "Ta", "Ta", "Ta", "Ta", "Ta", "Ta", "Ta", "Ta", "Ta", "Ta", "Ta", "Ta", "Ta", "Ta", "Ta", "Ta", "Ta", "Ta", "Ta", "Ta", "Ta", "Ta", "Ta", "Ta", "Ta", "Ta", "Ta", "Ta", "Ta", "Ta", "Ta", "Ta", "Ta", "Ta", "Ta", "Ta", "Ta", "Ta", "Ta", "Ta", "Ta", "Ta", "Ta", "Ta", "Ta", "Ta", "Ta", "Ta", "Ta", "Ta", "Ta", "Ta", "Ta", "Ta", "Na", "Ta", "Ta", "Ta", "Ta", "Ta", "Ta", "Ta", "Ta"], "cell": [[9.9156, 0.0, 0.0], [0.0, 10.45196, 0.0], [0.0, 0.0, 19.384134]], "positions": [[1.986011, 3.003458, 15.030933], [3.299587, 1.091012, 16.398916], [3.305593, 4.216478, 17.246656], [1.669018, 2.168141, 18.384596], [9.915431, 0.050019, 19.426851], [3.30006, 3.15059, 1.037543], [1.646021, 1.109639, 2.152705], [1.69121, 4.198771, 3.037188], [3.085246, 2.173312, 4.332864], [1.054168, 0.440167, 14.015218], [4.13352, 3.612315, 12.678076], [2.484495, 1.522954, 11.829459], [2.493349, 4.699681, 10.7082], [0.838311, 2.596125, 9.711271], [2.480226, 0.48673, 8.675929], [2.488001, 3.663589, 7.555587], [0.870645, 1.540869, 6.664454], [3.934908, 4.766175, 5.396971], [3.536361, 8.305457, 15.111651], [4.962437, 6.318111, 16.400536], [4.944981, 9.438282, 17.290876], [3.298708, 7.370546, 18.370475], [1.65733, 5.259379, 19.383068], [4.948074, 8.369004, 1.044844], [3.300981, 6.323191, 2.139961], [3.332649, 9.432977, 3.025091], [4.693415, 7.425624, 4.334551], [2.932713, 5.586084, 14.059251], [5.76502, 8.864858, 12.728728], [4.133218, 6.771175, 11.782059], [4.148913, 9.944088, 10.740736], [2.499732, 7.831224, 9.680811], [4.139048, 5.704256, 8.649858], [4.15496, 8.886788, 7.569186], [2.520972, 6.772512, 6.66373], [5.552493, 10.009518, 5.395639], [5.153457, 3.139838, 15.086601], [6.574762, 1.112534, 16.356588], [6.660348, 4.199334, 17.241601], [4.984192, 2.172728, 18.371371], [3.304922, 0.042341, 19.407726], [6.605798, 3.149538, 1.034909], [4.961033, 1.100204, 2.146626], [4.992182, 4.206211, 3.025196], [6.363541, 2.191052, 4.337184], [4.333495, 0.445655, 14.022693], [7.361828, 3.642373, 12.7265], [5.817856, 1.506566, 11.8447], [5.81134, 4.710552, 10.70698], [4.144803, 2.590951, 9.693471], [5.795183, 0.485901, 8.682175], [5.804621, 3.66427, 7.564321], [4.172843, 1.55468, 6.686475], [7.259354, 4.751645, 5.404994], [6.752961, 8.35447, 15.167216], [8.244353, 6.353969, 16.451035], [8.231239, 9.438764, 17.31028], [6.613771, 7.381341, 18.399586], [4.962359, 5.259061, 19.40279], [8.253425, 8.375418, 1.062479], [6.606337, 6.329706, 2.146545], [6.641954, 9.42249, 3.047027], [8.048968, 7.396258, 4.32285], [5.878027, 5.745202, 13.963402], [9.086966, 8.87164, 12.701819], [7.420573, 6.749015, 11.771032], [7.460184, 9.927372, 10.73177], [5.796908, 7.833164, 9.682196], [7.440392, 5.710412, 8.668929], [7.449341, 8.896554, 7.561618], [5.834507, 6.769275, 6.65689], [8.879313, 9.997864, 5.400674], [8.533228, 2.92474, 15.071531], [9.903225, 1.072832, 16.398832], [9.945694, 4.19382, 17.226935], [8.271103, 2.163492, 18.374833], [6.611475, 0.050878, 19.418754], [9.916385, 3.151062, 1.037873], [8.259893, 1.103365, 2.152947], [8.296134, 4.211322, 3.018411], [9.644537, 2.210217, 4.346263], [7.743815, 0.384376, 14.050331], [0.825504, 3.649118, 12.703317], [9.107237, 1.543076, 11.849754], [9.101573, 4.68651, 10.715819], [7.453587, 2.59102, 9.713054], [9.09823, 0.488383, 8.673759], [9.111279, 3.654988, 7.563819], [7.478469, 1.548563, 6.676547], [0.601143, 4.782045, 5.393689], [0.075384, 8.493021, 15.228736], [1.660514, 6.345064, 16.35327], [1.657894, 9.419256, 17.284796], [0.007258, 7.376428, 18.362316], [8.272307, 5.263778, 19.376076], [1.638103, 8.368386, 1.041346], [9.920941, 6.321538, 2.136136], [0.033988, 9.430216, 3.036557], [1.412977, 7.408728, 4.325468], [9.323216, 5.730759, 14.023266], [2.418118, 8.839184, 12.742622], [0.888552, 6.746865, 11.721093], [0.855533, 9.923383, 10.730794], [9.103654, 7.826676, 9.692669], [0.834751, 5.712199, 8.675206], [0.840252, 8.897005, 7.559222], [9.130033, 6.779218, 6.676691], [2.302041, 9.978182, 5.410179]]}, "relaxed_by_dft_angstrom": {"symbols": ["Ta", "Ta", "Ta", "Ta", "Ta", "Ta", "Ta", "Ta", "Ta", "Ta", "Ta", "Ta", "Ta", "Ta", "Ta", "Ta", "Ta", "Ta", "Ta", "Ta", "Ta", "Ta", "Ta", "Ta", "Ta", "Ta", "Ta", "Ta", "Ta", "Ta", "Ta", "Ta", "Ta", "Ta", "Ta", "Ta", "Ta", "Ta", "Ta", "Ta", "Ta", "Ta", "Ta", "Ta", "Ta", "Ta", "Ta", "Ta", "Ta", "Ta", "Ta", "Ta", "Ta", "Ta", "Ta", "Ta", "Ta", "Ta", "Ta", "Ta", "Ta", "Ta", "Ta", "Ta", "Ta", "Ta", "Ta", "Ta", "Ta", "Ta", "Ta", "Ta", "Ta", "Ta", "Ta", "Ta", "Ta", "Ta", "Ta", "Ta", "Ta", "Ta", "Ta", "Ta", "Ta", "Ta", "Ta", "Ta", "Ta", "Ta", "Ta", "Ta", "Ta", "Ta", "Ta", "Ta", "Ta", "Ta", "Ta", "Na", "Ta", "Ta", "Ta", "Ta", "Ta", "Ta", "Ta", "Ta"], "cell": [[9.9156, 0.0, 0.0], [0.0, 10.45196, 0.0], [0.0, 0.0, 19.384134]], "positions": [[1.949823, 3.044019, 15.07944], [3.329578, 1.092373, 16.410366], [3.302815, 4.23415, 17.275009], [1.693683, 2.17229, 18.385279], [9.940041, 0.050746, 19.42474], [3.308454, 3.147892, 1.044733], [1.675305, 1.110831, 2.150405], [1.736571, 4.189196, 3.096439], [3.218802, 2.101332, 4.277664], [0.942928, 0.535324, 13.936711], [4.116564, 3.602753, 12.673689], [2.452538, 1.523007, 11.798315], [2.462718, 4.69915, 10.710241], [0.806847, 2.600458, 9.698908], [2.44975, 0.478489, 8.679127], [2.445989, 3.682154, 7.539609], [0.855515, 1.542328, 6.672081], [4.028775, 4.71768, 5.412097], [3.667232, 8.266306, 15.096816], [4.999389, 6.282398, 16.409832], [4.991054, 9.450037, 17.294106], [3.331793, 7.380055, 18.364065], [1.688702, 5.26675, 19.39081], [4.984203, 8.368087, 1.064056], [3.304033, 6.330283, 2.156584], [3.347831, 9.441877, 3.035066], [4.709094, 7.420924, 4.335326], [2.915215, 5.604184, 14.030522], [5.741186, 8.868364, 12.75116], [4.094875, 6.791621, 11.782752], [4.108263, 9.930784, 10.751999], [2.477992, 7.827261, 9.679351], [4.108094, 5.697009, 8.647009], [4.127506, 8.873126, 7.57292], [2.524844, 6.751934, 6.629233], [5.449041, 10.057082, 5.390582], [5.049019, 3.172069, 15.129213], [6.579664, 1.128114, 16.312292], [6.717213, 4.19589, 17.196226], [5.019938, 2.179162, 18.348062], [3.334844, 0.042506, 19.401055], [6.636548, 3.155386, 1.018561], [5.010392, 1.072818, 2.11774], [5.004685, 4.219896, 2.992491], [6.313465, 2.205386, 4.322906], [4.260966, 0.461321, 13.991951], [7.244691, 3.572262, 12.827617], [5.783936, 1.479474, 11.829904], [5.804074, 4.711469, 10.743336], [4.119043, 2.596356, 9.691455], [5.777473, 0.477694, 8.672912], [5.81442, 3.648208, 7.588811], [4.132392, 1.586795, 6.710452], [7.259027, 4.736602, 5.421213], [6.811482, 8.368734, 15.156331], [8.281764, 6.375903, 16.448582], [8.226849, 9.457815, 17.345859], [6.651003, 7.38184, 18.398072], [4.987225, 5.266568, 19.393626], [8.261993, 8.368783, 1.07357], [6.638208, 6.32582, 2.143179], [6.694733, 9.416059, 3.104217], [8.164503, 7.328404, 4.283774], [5.807679, 5.797886, 13.921067], [9.079735, 8.846159, 12.697325], [7.358414, 6.776655, 11.780077], [7.432526, 9.924775, 10.723279], [5.757693, 7.839462, 9.677017], [7.413061, 5.702628, 8.687983], [7.406085, 8.910957, 7.544406], [5.821851, 6.766568, 6.669151], [8.974412, 9.952636, 5.414909], [8.691341, 2.883845, 15.058057], [9.932638, 1.018409, 16.416849], [9.973576, 4.216932, 17.251815], [8.286418, 2.16864, 18.365363], [6.63433, 0.053881, 19.420523], [9.945735, 3.151636, 1.053988], [8.263891, 1.113153, 2.158697], [8.306309, 4.218168, 3.023799], [9.654162, 2.199871, 4.338045], [7.777212, 0.394722, 14.01678], [0.825723, 3.621733, 12.715648], [9.059099, 1.568907, 11.822622], [9.064715, 4.676302, 10.762718], [7.426508, 2.5821, 9.71554], [9.065083, 0.479105, 8.659887], [9.084907, 3.640335, 7.573275], [7.477984, 1.532362, 6.639676], [0.483449, 4.831944, 5.388509], [0.061084, 8.560232, 15.230165], [1.674612, 6.369998, 16.331089], [1.713592, 9.405685, 17.273405], [0.048802, 7.3843, 18.35703], [8.30206, 5.261097, 19.368284], [1.672786, 8.373242, 1.03239], [9.973202, 6.290396, 2.116924], [0.047407, 9.443354, 3.006052], [1.35062, 7.430707, 4.327049], [9.277388, 5.743061, 13.997458], [2.351911, 8.821823, 12.811897], [0.8702, 6.734373, 11.71412], [0.836423, 9.924788, 10.738661], [9.070112, 7.819962, 9.699943], [0.820201, 5.706038, 8.6756], [0.8477, 8.874186, 7.576774], [9.087213, 6.805684, 6.712958], [2.302529, 9.96885, 5.428373]]}}, {"cell": "Σ5(310) tilt boundary with one Na", "site": "in place of one Ta, 0.3 Å from site 2, 13 neighbours at 2.68–3.58 Å and the next at 4.23", "energy_from_the_grain_eV": -0.932, "k_mesh": [3, 3, 2], "energy_eV": -1065507.8854294587, "stress_GPa": [[3.4057, -0.267, 0.1447], [-0.267, 1.8632, -0.0846], [0.1447, -0.0846, -0.5244]], "total_site_moment_bohr_magnetons": 0.0, "start_made_by": "relaxation in the learned potential PET-OMat", "start_angstrom": {"symbols": ["Ta", "Ta", "Ta", "Ta", "Ta", "Ta", "Ta", "Ta", "Ta", "Ta", "Ta", "Ta", "Ta", "Ta", "Ta", "Ta", "Na", "Ta", "Ta", "Ta", "Ta", "Ta", "Ta", "Ta", "Ta", "Ta", "Ta", "Ta", "Ta", "Ta", "Ta", "Ta", "Ta", "Ta", "Ta", "Ta", "Ta", "Ta", "Ta", "Ta", "Ta", "Ta", "Ta", "Ta", "Ta", "Ta", "Ta", "Ta", "Ta", "Ta", "Ta", "Ta", "Ta", "Ta", "Ta", "Ta", "Ta", "Ta", "Ta", "Ta", "Ta", "Ta", "Ta", "Ta", "Ta", "Ta", "Ta", "Ta", "Ta", "Ta", "Ta", "Ta", "Ta", "Ta", "Ta", "Ta", "Ta", "Ta", "Ta", "Ta", "Ta", "Ta", "Ta", "Ta", "Ta", "Ta", "Ta", "Ta", "Ta", "Ta", "Ta", "Ta", "Ta", "Ta", "Ta", "Ta", "Ta", "Ta", "Ta", "Ta", "Ta", "Ta", "Ta", "Ta", "Ta", "Ta", "Ta", "Ta"], "cell": [[9.9156, 0.0, 0.0], [0.0, 10.45196, 0.0], [0.0, 0.0, 19.384134]], "positions": [[1.896624, 3.085339, 15.090037], [3.277706, 1.061404, 16.374969], [3.306367, 4.166384, 17.273276], [1.662915, 2.118348, 18.377788], [9.923025, 0.007293, 19.401907], [3.292934, 3.10502, 1.059112], [1.622792, 1.096853, 2.191834], [1.700436, 4.106052, 3.11643], [3.389577, 2.053658, 4.210771], [1.067497, 0.479159, 14.022586], [4.108671, 3.683886, 12.736794], [2.492853, 1.559437, 11.834838], [2.494229, 4.739712, 10.731168], [0.83924, 2.641898, 9.748332], [2.499541, 0.480571, 8.718785], [2.445535, 3.72036, 7.595738], [0.949715, 1.556315, 6.474597], [3.869854, 4.74294, 5.397948], [3.551564, 8.305221, 15.081111], [4.929305, 6.285341, 16.370929], [4.962071, 9.389924, 17.255091], [3.31375, 7.340734, 18.368969], [1.651749, 5.226245, 19.40242], [4.951973, 8.325364, 1.013257], [3.297244, 6.266775, 2.149094], [3.333913, 9.410862, 3.001527], [4.656173, 7.39797, 4.346282], [2.717117, 5.700872, 14.02265], [5.771031, 8.912761, 12.729965], [4.138245, 6.786628, 11.845784], [4.153383, 9.964417, 10.748868], [2.486725, 7.861865, 9.713385], [4.134814, 5.738113, 8.691847], [4.170248, 8.89287, 7.601138], [2.516502, 6.788275, 6.698932], [5.535949, 10.014814, 5.360936], [5.197082, 3.080989, 15.085088], [6.587336, 1.061147, 16.363926], [6.615594, 4.166351, 17.258556], [4.965771, 2.120189, 18.356715], [3.294254, -0.00129, 19.388102], [6.592617, 3.118537, 1.001021], [4.998697, 1.044791, 2.086205], [5.002103, 4.172282, 3.043573], [6.481352, 2.125332, 4.269791], [4.368268, 0.472992, 14.020923], [7.417017, 3.683611, 12.738237], [5.798958, 1.564079, 11.852193], [5.798046, 4.74341, 10.746699], [4.129147, 2.62545, 9.7059], [5.792369, 0.514008, 8.712985], [5.770236, 3.718407, 7.598901], [4.209283, 1.582763, 6.727312], [7.288991, 4.745481, 5.429106], [6.860383, 8.300919, 15.077933], [8.238954, 6.286626, 16.377511], [8.270652, 9.393167, 17.259807], [6.620381, 7.345929, 18.363191], [4.949482, 5.227836, 19.392723], [8.269046, 8.335584, 1.036594], [6.582872, 6.311029, 2.136069], [6.632094, 9.359008, 3.012096], [8.082698, 7.376981, 4.312969], [6.022225, 5.699008, 14.018168], [9.074079, 8.9084, 12.727026], [7.450244, 6.790988, 11.84124], [7.46027, 9.97229, 10.734471], [5.795566, 7.843769, 9.714804], [7.422073, 5.748989, 8.692342], [7.44982, 8.948923, 7.584012], [5.834119, 6.785214, 6.665039], [8.634071, 10.056238, 5.281771], [8.512777, 3.080829, 15.084891], [9.893616, 1.062556, 16.375798], [9.925327, 4.165242, 17.271347], [8.278266, 2.122122, 18.360808], [6.614015, -0.005441, 19.369246], [9.924364, 3.11766, 1.051167], [8.271088, 1.052524, 2.11683], [8.238752, 4.224149, 2.976967], [9.489729, 2.298381, 4.276721], [7.696355, 0.467742, 14.022003], [0.804312, 3.685161, 12.743558], [9.100974, 1.562212, 11.836716], [9.103852, 4.743834, 10.735962], [7.451959, 2.626423, 9.719524], [9.11338, 0.535825, 8.679831], [9.097806, 3.725413, 7.622714], [7.433017, 1.611674, 6.716965], [0.429836, 4.919941, 5.344244], [0.242042, 8.312066, 15.083588], [1.627215, 6.28858, 16.376481], [1.657611, 9.391748, 17.270537], [0.011903, 7.346651, 18.375982], [8.268343, 5.231527, 19.384614], [1.629176, 8.337539, 1.043492], [9.940032, 6.288043, 2.147099], [0.045758, 9.415571, 3.076091], [1.468819, 7.383234, 4.31519], [9.326247, 5.704696, 14.021462], [2.45574, 8.907498, 12.738327], [0.837466, 6.788778, 11.843428], [0.84927, 9.974835, 10.723055], [9.107815, 7.879258, 9.700116], [0.825986, 5.742472, 8.701481], [0.838259, 8.928372, 7.554684], [9.106378, 6.837232, 6.727462], [2.494089, 9.853686, 5.445139]]}, "relaxed_by_dft_angstrom": {"symbols": ["Ta", "Ta", "Ta", "Ta", "Ta", "Ta", "Ta", "Ta", "Ta", "Ta", "Ta", "Ta", "Ta", "Ta", "Ta", "Ta", "Na", "Ta", "Ta", "Ta", "Ta", "Ta", "Ta", "Ta", "Ta", "Ta", "Ta", "Ta", "Ta", "Ta", "Ta", "Ta", "Ta", "Ta", "Ta", "Ta", "Ta", "Ta", "Ta", "Ta", "Ta", "Ta", "Ta", "Ta", "Ta", "Ta", "Ta", "Ta", "Ta", "Ta", "Ta", "Ta", "Ta", "Ta", "Ta", "Ta", "Ta", "Ta", "Ta", "Ta", "Ta", "Ta", "Ta", "Ta", "Ta", "Ta", "Ta", "Ta", "Ta", "Ta", "Ta", "Ta", "Ta", "Ta", "Ta", "Ta", "Ta", "Ta", "Ta", "Ta", "Ta", "Ta", "Ta", "Ta", "Ta", "Ta", "Ta", "Ta", "Ta", "Ta", "Ta", "Ta", "Ta", "Ta", "Ta", "Ta", "Ta", "Ta", "Ta", "Ta", "Ta", "Ta", "Ta", "Ta", "Ta", "Ta", "Ta", "Ta"], "cell": [[9.9156, 0.0, 0.0], [0.0, 10.45196, 0.0], [0.0, 0.0, 19.384134]], "positions": [[2.019471, 3.029083, 15.082342], [3.309438, 1.044546, 16.422055], [3.302788, 4.208088, 17.290678], [1.671209, 2.134441, 18.388235], [9.940211, 0.029628, 19.417497], [3.311983, 3.115855, 1.076112], [1.638339, 1.117002, 2.207664], [1.749487, 4.11849, 3.137896], [3.443243, 2.035883, 4.209548], [1.091403, 0.479968, 14.006901], [4.115898, 3.653794, 12.70999], [2.441382, 1.581564, 11.802441], [2.468151, 4.734238, 10.741365], [0.822201, 2.633138, 9.733839], [2.471942, 0.442739, 8.698415], [2.407195, 3.697767, 7.562663], [0.947264, 1.512068, 6.414351], [3.806324, 4.75086, 5.392398], [3.482442, 8.332472, 15.092444], [4.934225, 6.304128, 16.348573], [5.0066, 9.385362, 17.234384], [3.326374, 7.361518, 18.349937], [1.677063, 5.228465, 19.396476], [4.975162, 8.340775, 1.017095], [3.329112, 6.259195, 2.119818], [3.346444, 9.43949, 3.000187], [4.629846, 7.38897, 4.305843], [2.805668, 5.6467, 14.044855], [5.727625, 8.932979, 12.798332], [4.136417, 6.78698, 11.850119], [4.154304, 9.95521, 10.768641], [2.473655, 7.836885, 9.714456], [4.119093, 5.723617, 8.676216], [4.172601, 8.854371, 7.630646], [2.503669, 6.812971, 6.706853], [5.518712, 9.981529, 5.399316], [5.098524, 3.153696, 15.131518], [6.575675, 1.086071, 16.329525], [6.607582, 4.183741, 17.271574], [4.996244, 2.141043, 18.358547], [3.317206, 0.01181, 19.390599], [6.613668, 3.126355, 1.016915], [5.032775, 1.042533, 2.075052], [5.044403, 4.197482, 3.067483], [6.519229, 2.090383, 4.223208], [4.216762, 0.552828, 13.982513], [7.403852, 3.677172, 12.709298], [5.794071, 1.545896, 11.858701], [5.780755, 4.73585, 10.724719], [4.098392, 2.613744, 9.693333], [5.770174, 0.499411, 8.722753], [5.725831, 3.714394, 7.589684], [4.1697, 1.560563, 6.748508], [7.312176, 4.714844, 5.444335], [6.98853, 8.250382, 15.077412], [8.27354, 6.266748, 16.425913], [8.264617, 9.435986, 17.285616], [6.631646, 7.363953, 18.368652], [4.972391, 5.247301, 19.393928], [8.297851, 8.352283, 1.066235], [6.60069, 6.334598, 2.138026], [6.636862, 9.361289, 3.036643], [8.18402, 7.336679, 4.27431], [6.052754, 5.696327, 14.009268], [9.093054, 8.877823, 12.700271], [7.40212, 6.819806, 11.81656], [7.437209, 9.971474, 10.747006], [5.778957, 7.842489, 9.728282], [7.390494, 5.742121, 8.682431], [7.431526, 8.940746, 7.605187], [5.841436, 6.787434, 6.632812], [8.517722, 10.063, 5.270041], [8.452442, 3.107075, 15.088876], [9.895821, 1.079332, 16.356582], [9.967121, 4.156805, 17.251603], [8.29441, 2.138947, 18.350797], [6.641674, 0.007106, 19.37541], [9.952799, 3.129043, 1.063378], [8.303788, 1.03733, 2.125551], [8.25651, 4.26654, 2.979694], [9.450968, 2.293027, 4.271627], [7.789094, 0.418573, 14.034147], [0.756358, 3.70305, 12.808493], [9.098983, 1.568734, 11.832406], [9.102452, 4.742546, 10.747168], [7.433699, 2.617618, 9.712801], [9.089751, 0.526648, 8.645245], [9.095728, 3.692978, 7.6365], [7.369492, 1.631859, 6.720747], [0.408142, 4.895178, 5.359734], [0.150436, 8.381743, 15.130026], [1.614595, 6.315906, 16.345556], [1.647459, 9.413044, 17.286117], [0.043415, 7.365781, 18.380635], [8.292355, 5.242334, 19.386131], [1.643491, 8.358524, 1.059455], [9.992965, 6.281725, 2.124345], [0.107312, 9.429725, 3.132885], [1.552159, 7.303177, 4.26818], [9.1806, 5.780075, 13.985718], [2.441915, 8.900179, 12.714471], [0.841145, 6.762249, 11.855229], [0.837028, 9.970219, 10.701081], [9.099138, 7.870013, 9.699057], [0.812995, 5.714228, 8.698862], [0.811808, 8.909699, 7.521223], [9.057357, 6.81818, 6.751437], [2.544209, 9.792924, 5.459004]]}}, {"cell": "Σ5(310) tilt boundary with one Na", "site": "in place of one Ta, 0.3 Å from site 3, 14 neighbours at 2.79–3.62 Å and the next at 4.13", "energy_from_the_grain_eV": -0.612, "k_mesh": [3, 3, 2], "energy_eV": -1065507.5665568777, "stress_GPa": [[3.467, -0.4617, 0.296], [-0.4617, 1.7175, 0.0057], [0.296, 0.0057, -0.3783]], "total_site_moment_bohr_magnetons": 0.0, "start_made_by": "relaxation in the learned potential PET-OMat", "start_angstrom": {"symbols": ["Ta", "Ta", "Ta", "Ta", "Ta", "Ta", "Ta", "Ta", "Ta", "Ta", "Ta", "Ta", "Ta", "Ta", "Ta", "Ta", "Ta", "Ta", "Ta", "Ta", "Ta", "Ta", "Ta", "Ta", "Ta", "Ta", "Ta", "Ta", "Ta", "Ta", "Ta", "Ta", "Ta", "Ta", "Ta", "Ta", "Ta", "Ta", "Ta", "Ta", "Ta", "Ta", "Ta", "Ta", "Ta", "Ta", "Ta", "Ta", "Ta", "Ta", "Ta", "Ta", "Ta", "Ta", "Ta", "Ta", "Ta", "Ta", "Ta", "Ta", "Ta", "Ta", "Ta", "Ta", "Ta", "Na", "Ta", "Ta", "Ta", "Ta", "Ta", "Ta", "Ta", "Ta", "Ta", "Ta", "Ta", "Ta", "Ta", "Ta", "Ta", "Ta", "Ta", "Ta", "Ta", "Ta", "Ta", "Ta", "Ta", "Ta", "Ta", "Ta", "Ta", "Ta", "Ta", "Ta", "Ta", "Ta", "Ta", "Ta", "Ta", "Ta", "Ta", "Ta", "Ta", "Ta", "Ta", "Ta"], "cell": [[9.9156, 0.0, 0.0], [0.0, 10.45196, 0.0], [0.0, 0.0, 19.384134]], "positions": [[1.807721, 3.110228, 15.118943], [3.252339, 1.09768, 16.370039], [3.27389, 4.19305, 17.293508], [1.64694, 2.147796, 18.378039], [9.895024, 0.020985, 19.394437], [3.281665, 3.135985, 1.040133], [1.637626, 1.095545, 2.141545], [1.672093, 4.196035, 3.025501], [3.062418, 2.182964, 4.327525], [1.048951, 0.474491, 14.019588], [4.126654, 3.638212, 12.694952], [2.523805, 1.528019, 11.822013], [2.531616, 4.721277, 10.689129], [0.862933, 2.611655, 9.682053], [2.506424, 0.507341, 8.660829], [2.509222, 3.679489, 7.550364], [0.877605, 1.563555, 6.660605], [3.945737, 4.765811, 5.394963], [3.53926, 8.311586, 15.102465], [4.907141, 6.298321, 16.418111], [4.911765, 9.443114, 17.289812], [3.275278, 7.377374, 18.395266], [1.62708, 5.257095, 19.408812], [4.932085, 8.363254, 1.044885], [3.286432, 6.325195, 2.153181], [3.327416, 9.420237, 3.034057], [4.72997, 7.405635, 4.335257], [2.80243, 5.647269, 14.07175], [5.717099, 8.920355, 12.689103], [4.120618, 6.777064, 11.813618], [4.16915, 9.96003, 10.717418], [2.51787, 7.83509, 9.694745], [4.167443, 5.73006, 8.671936], [4.170992, 8.900034, 7.578679], [2.544297, 6.783012, 6.657608], [5.592187, 9.991309, 5.403628], [5.077236, 3.144262, 15.129638], [6.558735, 1.097978, 16.338826], [6.623443, 4.177874, 17.240875], [4.953736, 2.150217, 18.363091], [3.284197, 0.029993, 19.405021], [6.588708, 3.136988, 1.026066], [4.943998, 1.093008, 2.142141], [4.980071, 4.196589, 3.020672], [6.36486, 2.184392, 4.328111], [4.411741, 0.423814, 14.055617], [7.413834, 3.676394, 12.774498], [5.835544, 1.549396, 11.851365], [5.82792, 4.703165, 10.723062], [4.168834, 2.612899, 9.697157], [5.810641, 0.500371, 8.669904], [5.818249, 3.680277, 7.577197], [4.197681, 1.564752, 6.665483], [7.227019, 4.772783, 5.383702], [6.626656, 8.370126, 15.165251], [8.183328, 6.316323, 16.275101], [8.220889, 9.411727, 17.252884], [6.614265, 7.366278, 18.361648], [4.943553, 5.253877, 19.405649], [8.237188, 8.35941, 1.029068], [6.597845, 6.319525, 2.135209], [6.631408, 9.422431, 3.026734], [8.024475, 7.407915, 4.326928], [5.790216, 5.685221, 14.020817], [9.184808, 8.964825, 12.649697], [7.589508, 6.728045, 12.062552], [7.473604, 9.990958, 10.711895], [5.838754, 7.838629, 9.720312], [7.468727, 5.718365, 8.655209], [7.473386, 8.90606, 7.585262], [5.848142, 6.790749, 6.682809], [8.888103, 9.995683, 5.396319], [8.589531, 2.942021, 15.040401], [9.890495, 1.041683, 16.401946], [9.882477, 4.211606, 17.238209], [8.243828, 2.139059, 18.364348], [6.595322, 0.030019, 19.402837], [9.890664, 3.139032, 1.027582], [8.247012, 1.095764, 2.135732], [8.282296, 4.195823, 3.018361], [9.662145, 2.190095, 4.327715], [7.750426, 0.325614, 14.043826], [0.844382, 3.626237, 12.657123], [9.094055, 1.554229, 11.838104], [9.140381, 4.704972, 10.686818], [7.467109, 2.625467, 9.703082], [9.112919, 0.503211, 8.663359], [9.121087, 3.681214, 7.568524], [7.492721, 1.562335, 6.663986], [0.606276, 4.784747, 5.381837], [0.113949, 8.289466, 15.091991], [1.625367, 6.330438, 16.385142], [1.636344, 9.403946, 17.255356], [-0.036945, 7.365377, 18.345436], [8.245488, 5.248689, 19.384301], [1.623624, 8.361965, 1.038791], [9.899434, 6.319845, 2.138441], [0.019778, 9.427518, 3.020437], [1.389843, 7.426696, 4.336298], [9.655979, 5.482663, 14.191479], [2.460198, 8.9003, 12.724981], [0.911623, 6.752091, 11.826773], [0.885121, 9.965105, 10.708018], [9.157456, 7.846963, 9.682813], [0.857907, 5.727182, 8.666581], [0.861989, 8.900642, 7.561929], [9.145886, 6.79137, 6.675801], [2.290321, 10.000334, 5.407024]]}, "relaxed_by_dft_angstrom": {"symbols": ["Ta", "Ta", "Ta", "Ta", "Ta", "Ta", "Ta", "Ta", "Ta", "Ta", "Ta", "Ta", "Ta", "Ta", "Ta", "Ta", "Ta", "Ta", "Ta", "Ta", "Ta", "Ta", "Ta", "Ta", "Ta", "Ta", "Ta", "Ta", "Ta", "Ta", "Ta", "Ta", "Ta", "Ta", "Ta", "Ta", "Ta", "Ta", "Ta", "Ta", "Ta", "Ta", "Ta", "Ta", "Ta", "Ta", "Ta", "Ta", "Ta", "Ta", "Ta", "Ta", "Ta", "Ta", "Ta", "Ta", "Ta", "Ta", "Ta", "Ta", "Ta", "Ta", "Ta", "Ta", "Ta", "Na", "Ta", "Ta", "Ta", "Ta", "Ta", "Ta", "Ta", "Ta", "Ta", "Ta", "Ta", "Ta", "Ta", "Ta", "Ta", "Ta", "Ta", "Ta", "Ta", "Ta", "Ta", "Ta", "Ta", "Ta", "Ta", "Ta", "Ta", "Ta", "Ta", "Ta", "Ta", "Ta", "Ta", "Ta", "Ta", "Ta", "Ta", "Ta", "Ta", "Ta", "Ta", "Ta"], "cell": [[9.9156, 0.0, 0.0], [0.0, 10.45196, 0.0], [0.0, 0.0, 19.384134]], "positions": [[1.772073, 3.12864, 15.150172], [3.204015, 1.049444, 16.343047], [3.240877, 4.165713, 17.313356], [1.636081, 2.112823, 18.371361], [9.87737, -0.008681, 19.393866], [3.267408, 3.10062, 1.036006], [1.659775, 1.048676, 2.132078], [1.66595, 4.162559, 3.027717], [3.093444, 2.150612, 4.298861], [1.001451, 0.529382, 13.987625], [4.169825, 3.68926, 12.67113], [2.55128, 1.564285, 11.836447], [2.536144, 4.75395, 10.696526], [0.875642, 2.647729, 9.68088], [2.523827, 0.538427, 8.676772], [2.523278, 3.719048, 7.561102], [0.877179, 1.604213, 6.701422], [4.05517, 4.718796, 5.4332], [3.56624, 8.294868, 15.125307], [4.878635, 6.248657, 16.426867], [4.892674, 9.428124, 17.303587], [3.259706, 7.342623, 18.402099], [1.607432, 5.230099, 19.41499], [4.916803, 8.322884, 1.062235], [3.255617, 6.311665, 2.178164], [3.33994, 9.375753, 3.076437], [4.843999, 7.344461, 4.310038], [2.777869, 5.666563, 14.044497], [5.782647, 8.953221, 12.657918], [4.118627, 6.825934, 11.832146], [4.182587, 9.998217, 10.725393], [2.533986, 7.871072, 9.686061], [4.164234, 5.757593, 8.673543], [4.160056, 8.934615, 7.565272], [2.578044, 6.792745, 6.619596], [5.586019, 10.015075, 5.39319], [4.994712, 3.118859, 15.133071], [6.542157, 1.062946, 16.299236], [6.620999, 4.126985, 17.212068], [4.942171, 2.117056, 18.345866], [3.273755, -0.007919, 19.403792], [6.586092, 3.103453, 1.026613], [4.936068, 1.049337, 2.131541], [4.949486, 4.200678, 2.995515], [6.273519, 2.223371, 4.327807], [4.443993, 0.41643, 14.043925], [7.400578, 3.672739, 12.821764], [5.844337, 1.583845, 11.83728], [5.864217, 4.738328, 10.743343], [4.176015, 2.648271, 9.695295], [5.828866, 0.537362, 8.647643], [5.84609, 3.68257, 7.597864], [4.201672, 1.599006, 6.664172], [7.152143, 4.808299, 5.375888], [6.572108, 8.38844, 15.175732], [8.146385, 6.280312, 16.256895], [8.183974, 9.383312, 17.260519], [6.604491, 7.328546, 18.347189], [4.933581, 5.219564, 19.401015], [8.219143, 8.323432, 1.016351], [6.620782, 6.271791, 2.116207], [6.624265, 9.385138, 3.022728], [8.06498, 7.363789, 4.294365], [5.793735, 5.71164, 14.05229], [9.196288, 8.970858, 12.625587], [7.594112, 6.742298, 12.123393], [7.492438, 10.048707, 10.696124], [5.849792, 7.877138, 9.730764], [7.475922, 5.745302, 8.664849], [7.485711, 8.934092, 7.597578], [5.851878, 6.826813, 6.717112], [9.004066, 9.936266, 5.43643], [8.656296, 2.944289, 15.054984], [9.873626, 0.989396, 16.408755], [9.862395, 4.191252, 17.262228], [8.222874, 2.102567, 18.360591], [6.575785, 0.003977, 19.397031], [9.870929, 3.100067, 1.044948], [8.211124, 1.085777, 2.155456], [8.29643, 4.1541, 3.054988], [9.773706, 2.121888, 4.304427], [7.777669, 0.345489, 14.000162], [0.856541, 3.639321, 12.660464], [9.098336, 1.599632, 11.809272], [9.140403, 4.74947, 10.709638], [7.485173, 2.659446, 9.69835], [9.11182, 0.536041, 8.650418], [9.110799, 3.715613, 7.559621], [7.529563, 1.575373, 6.613051], [0.581787, 4.814267, 5.372546], [0.086973, 8.315908, 15.089673], [1.612764, 6.301396, 16.372254], [1.632371, 9.361358, 17.261469], [-0.04785, 7.335311, 18.335024], [8.232542, 5.209792, 19.37219], [1.619149, 8.327637, 1.046949], [9.890031, 6.27411, 2.131514], [-0.01835, 9.430993, 2.990237], [1.28859, 7.471466, 4.346502], [9.683605, 5.535153, 14.166627], [2.477717, 8.955446, 12.74998], [0.945921, 6.79074, 11.837954], [0.91081, 10.006193, 10.714423], [9.157477, 7.860003, 9.70037], [0.872805, 5.754726, 8.660493], [0.899942, 8.901633, 7.592578], [9.147231, 6.831085, 6.685374], [2.185557, 10.051539, 5.388391]]}}, {"cell": "clean Σ5(210) tilt boundary", "k_mesh": [3, 5, 2], "energy_eV": -835308.8032134116, "stress_GPa": [[0.7953, 0.0157, -0.1755], [0.0157, 1.0416, 0.3076], [-0.1755, 0.3076, 0.9779]], "total_site_moment_bohr_magnetons": 0.0, "start_made_by": "relaxation in the learned potential PET-OMat", "start_angstrom": {"symbols": ["Ta", "Ta", "Ta", "Ta", "Ta", "Ta", "Ta", "Ta", "Ta", "Ta", "Ta", "Ta", "Ta", "Ta", "Ta", "Ta", "Ta", "Ta", "Ta", "Ta", "Ta", "Ta", "Ta", "Ta", "Ta", "Ta", "Ta", "Ta", "Ta", "Ta", "Ta", "Ta", "Ta", "Ta", "Ta", "Ta", "Ta", "Ta", "Ta", "Ta", "Ta", "Ta", "Ta", "Ta", "Ta", "Ta", "Ta", "Ta", "Ta", "Ta", "Ta", "Ta", "Ta", "Ta", "Ta", "Ta", "Ta", "Ta", "Ta", "Ta", "Ta", "Ta", "Ta", "Ta", "Ta", "Ta", "Ta", "Ta", "Ta", "Ta", "Ta", "Ta", "Ta", "Ta", "Ta", "Ta", "Ta", "Ta", "Ta", "Ta", "Ta", "Ta", "Ta", "Ta"], "cell": [[9.9156, 0.0, 0.0], [0.0, 7.390652, -0.0], [-0.110173, -1.354953, 21.16825]], "positions": [[2.331821, 5.720113, 16.46456], [0.707757, 3.437848, 17.27122], [2.367544, 1.198331, 17.72173], [0.707716, -0.966713, 18.577754], [2.358245, 4.180233, 19.387665], [0.709623, 1.94522, 20.054784], [2.362654, -0.242961, 20.779695], [0.817582, 6.259807, 0.418793], [2.470614, 4.071626, 1.143704], [0.821991, 1.836613, 1.810823], [2.47252, 6.983559, 2.620734], [0.812692, 4.818515, 3.476759], [2.47248, 2.578999, 3.927269], [0.848415, 0.296733, 4.733928], [2.388651, 2.924441, 15.149951], [0.732901, 0.554519, 15.19056], [2.448808, 5.698879, 13.828199], [0.764346, 3.420771, 13.027837], [2.407358, 1.151519, 12.613244], [0.765947, 6.351472, 11.695096], [2.420421, 4.150055, 10.894097], [0.759815, 1.866792, 10.304392], [2.41429, -0.334626, 9.503392], [0.772878, 4.865328, 8.585244], [2.41589, 2.596075, 8.170651], [0.731429, 0.317967, 7.370289], [2.447335, 5.462327, 6.007928], [0.791585, 3.092405, 6.048538], [5.637021, 5.720113, 16.46456], [4.012957, 3.437848, 17.27122], [5.672744, 1.198331, 17.72173], [4.012916, -0.966713, 18.577754], [5.663445, 4.180233, 19.387665], [4.014823, 1.94522, 20.054784], [5.667854, -0.242961, 20.779695], [4.122782, 6.259807, 0.418793], [5.775814, 4.071626, 1.143704], [4.127191, 1.836613, 1.810823], [5.77772, 6.983559, 2.620734], [4.117892, 4.818515, 3.476759], [5.77768, 2.578999, 3.927269], [4.153615, 0.296733, 4.733928], [5.693851, 2.924441, 15.149951], [4.038101, 0.554519, 15.19056], [5.754008, 5.698879, 13.828199], [4.069546, 3.420771, 13.027837], [5.712558, 1.151519, 12.613244], [4.071147, 6.351472, 11.695096], [5.725621, 4.150055, 10.894097], [4.065015, 1.866792, 10.304392], [5.71949, -0.334626, 9.503392], [4.078078, 4.865328, 8.585244], [5.72109, 2.596075, 8.170651], [4.036629, 0.317967, 7.370289], [5.752535, 5.462327, 6.007928], [4.096785, 3.092405, 6.048538], [8.942221, 5.720113, 16.46456], [7.318157, 3.437848, 17.27122], [8.977944, 1.198331, 17.72173], [7.318116, -0.966713, 18.577754], [8.968645, 4.180233, 19.387665], [7.320023, 1.94522, 20.054784], [8.973054, -0.242961, 20.779695], [7.427982, 6.259807, 0.418793], [9.081014, 4.071626, 1.143704], [7.432391, 1.836613, 1.810823], [9.08292, 6.983559, 2.620734], [7.423092, 4.818515, 3.476759], [9.08288, 2.578999, 3.927269], [7.458815, 0.296733, 4.733928], [8.999051, 2.924441, 15.149951], [7.343301, 0.554519, 15.19056], [9.059208, 5.698879, 13.828199], [7.374746, 3.420771, 13.027837], [9.017758, 1.151519, 12.613244], [7.376347, 6.351472, 11.695096], [9.030821, 4.150055, 10.894097], [7.370215, 1.866792, 10.304392], [9.02469, -0.334626, 9.503392], [7.383278, 4.865328, 8.585244], [9.02629, 2.596075, 8.170651], [7.341829, 0.317967, 7.370289], [9.057735, 5.462327, 6.007928], [7.401985, 3.092405, 6.048538]]}, "relaxed_by_dft_angstrom": {"symbols": ["Ta", "Ta", "Ta", "Ta", "Ta", "Ta", "Ta", "Ta", "Ta", "Ta", "Ta", "Ta", "Ta", "Ta", "Ta", "Ta", "Ta", "Ta", "Ta", "Ta", "Ta", "Ta", "Ta", "Ta", "Ta", "Ta", "Ta", "Ta", "Ta", "Ta", "Ta", "Ta", "Ta", "Ta", "Ta", "Ta", "Ta", "Ta", "Ta", "Ta", "Ta", "Ta", "Ta", "Ta", "Ta", "Ta", "Ta", "Ta", "Ta", "Ta", "Ta", "Ta", "Ta", "Ta", "Ta", "Ta", "Ta", "Ta", "Ta", "Ta", "Ta", "Ta", "Ta", "Ta", "Ta", "Ta", "Ta", "Ta", "Ta", "Ta", "Ta", "Ta", "Ta", "Ta", "Ta", "Ta", "Ta", "Ta", "Ta", "Ta", "Ta", "Ta", "Ta", "Ta"], "cell": [[9.9156, 0.0, 0.0], [0.0, 7.390652, 0.0], [-0.110173, -1.354953, 21.16825]], "positions": [[2.364726, 5.75536, 16.463257], [0.719216, 3.47511, 17.212908], [2.372584, 1.212873, 17.732911], [0.716067, -0.950375, 18.573926], [2.365039, 4.183487, 19.363281], [0.711628, 1.952813, 20.061091], [2.363083, -0.239271, 20.784407], [0.817154, 6.256117, 0.414081], [2.468608, 4.064034, 1.137398], [0.815198, 1.833359, 1.835207], [2.464169, 6.967221, 2.624562], [0.807653, 4.803973, 3.465577], [2.461021, 2.541736, 3.985581], [0.815511, 0.261486, 4.735232], [2.391079, 2.833322, 15.153283], [0.73687, 0.506057, 15.173899], [2.424393, 5.732761, 13.83112], [0.758031, 3.450797, 13.090516], [2.407962, 1.176406, 12.5863], [0.762352, 6.370511, 11.702015], [2.417459, 4.134384, 10.928939], [0.762777, 1.882463, 10.269549], [2.417885, -0.353665, 9.496474], [0.772275, 4.84044, 8.612188], [2.422205, 2.56605, 8.107973], [0.755844, 0.284086, 7.367368], [2.443366, 5.51079, 6.024589], [0.789157, 3.183525, 6.045205], [5.669926, 5.75536, 16.463257], [4.024416, 3.47511, 17.212908], [5.677784, 1.212873, 17.732911], [4.021267, -0.950375, 18.573926], [5.670239, 4.183487, 19.363281], [4.016828, 1.952813, 20.061091], [5.668283, -0.239271, 20.784407], [4.122354, 6.256117, 0.414081], [5.773808, 4.064034, 1.137398], [4.120398, 1.833359, 1.835207], [5.769369, 6.967221, 2.624562], [4.112853, 4.803973, 3.465577], [5.766221, 2.541736, 3.985581], [4.120711, 0.261486, 4.735232], [5.696279, 2.833322, 15.153283], [4.04207, 0.506057, 15.173899], [5.729593, 5.732761, 13.83112], [4.063231, 3.450797, 13.090516], [5.713162, 1.176406, 12.5863], [4.067552, 6.370511, 11.702015], [5.722659, 4.134384, 10.928939], [4.067977, 1.882463, 10.269549], [5.723085, -0.353665, 9.496474], [4.077475, 4.84044, 8.612188], [5.727405, 2.56605, 8.107973], [4.061044, 0.284086, 7.367368], [5.748566, 5.51079, 6.024589], [4.094357, 3.183525, 6.045205], [8.975126, 5.75536, 16.463257], [7.329616, 3.47511, 17.212908], [8.982984, 1.212873, 17.732911], [7.326467, -0.950375, 18.573926], [8.975439, 4.183487, 19.363281], [7.322028, 1.952813, 20.061091], [8.973483, -0.239271, 20.784407], [7.427554, 6.256117, 0.414081], [9.079008, 4.064034, 1.137398], [7.425598, 1.833359, 1.835207], [9.074569, 6.967221, 2.624562], [7.418053, 4.803973, 3.465577], [9.071421, 2.541736, 3.985581], [7.425911, 0.261486, 4.735232], [9.001479, 2.833322, 15.153283], [7.34727, 0.506057, 15.173899], [9.034793, 5.732761, 13.83112], [7.368431, 3.450797, 13.090516], [9.018362, 1.176406, 12.5863], [7.372752, 6.370511, 11.702015], [9.027859, 4.134384, 10.928939], [7.373177, 1.882463, 10.269549], [9.028285, -0.353665, 9.496474], [7.382675, 4.84044, 8.612188], [9.032605, 2.56605, 8.107973], [7.366244, 0.284086, 7.367368], [9.053766, 5.51079, 6.024589], [7.399557, 3.183525, 6.045205]]}}, {"cell": "Σ5(210) tilt boundary with one Na", "site": "in place of one Ta, 0.1 Å from site 3, with like sites only 2.63 Å apart, 12 neighbours at 2.67–3.43 Å and the next at 4.16", "energy_from_the_grain_eV": -0.916, "k_mesh": [3, 5, 2], "energy_eV": -826850.5010600444, "stress_GPa": [[0.4993, 0.0003, -0.1993], [0.0003, 0.7279, 0.0326], [-0.1993, 0.0326, 0.1875]], "total_site_moment_bohr_magnetons": 0.0, "start_made_by": "relaxation in the learned potential PET-OMat", "start_angstrom": {"symbols": ["Ta", "Ta", "Ta", "Ta", "Ta", "Ta", "Ta", "Ta", "Ta", "Ta", "Ta", "Ta", "Ta", "Ta", "Ta", "Ta", "Ta", "Ta", "Ta", "Ta", "Ta", "Ta", "Ta", "Ta", "Ta", "Na", "Ta", "Ta", "Ta", "Ta", "Ta", "Ta", "Ta", "Ta", "Ta", "Ta", "Ta", "Ta", "Ta", "Ta", "Ta", "Ta", "Ta", "Ta", "Ta", "Ta", "Ta", "Ta", "Ta", "Ta", "Ta", "Ta", "Ta", "Ta", "Ta", "Ta", "Ta", "Ta", "Ta", "Ta", "Ta", "Ta", "Ta", "Ta", "Ta", "Ta", "Ta", "Ta", "Ta", "Ta", "Ta", "Ta", "Ta", "Ta", "Ta", "Ta", "Ta", "Ta", "Ta", "Ta", "Ta", "Ta", "Ta", "Ta"], "cell": [[9.9156, 0.0, 0.0], [0.0, 7.390652, 0.0], [-0.110173, -1.354953, 21.16825]], "positions": [[2.347889, 5.750953, 16.482454], [0.713952, 3.456137, 17.218779], [2.37074, 1.188199, 17.731201], [0.707909, -0.98122, 18.59136], [2.356851, 4.145943, 19.368413], [0.704156, 1.911965, 20.061126], [2.353908, -0.275771, 20.790727], [0.807977, 6.204837, 0.403684], [2.461463, 4.010098, 1.129392], [0.803696, 1.777192, 1.851575], [2.456835, 6.918099, 2.607425], [0.800901, 4.771023, 3.445634], [2.440466, 2.483718, 4.008633], [0.785578, 0.228526, 4.630029], [2.399656, 2.84211, 15.165457], [0.745523, 0.516394, 15.140906], [2.440005, 5.750675, 13.863143], [0.773703, 3.4929, 13.109791], [2.427555, 1.222552, 12.595979], [0.777808, 6.438299, 11.747364], [2.437387, 4.220048, 10.924494], [0.782572, 1.977381, 10.334322], [2.443949, -0.269511, 9.591861], [0.786833, 4.898741, 8.6378], [2.43582, 2.621322, 8.158491], [0.794806, 0.300044, 7.304423], [2.527096, 5.482234, 5.910456], [0.791281, 3.368929, 6.0282], [5.652053, 5.750249, 16.476864], [4.020446, 3.457349, 17.221472], [5.675425, 1.186493, 17.72894], [4.014901, -0.983186, 18.593724], [5.661675, 4.14611, 19.370126], [4.010753, 1.912927, 20.060308], [5.659542, -0.277452, 20.795504], [4.11347, 6.214081, 0.414367], [5.765035, 4.016095, 1.137258], [4.109777, 1.790923, 1.846768], [5.757491, 6.917791, 2.621382], [4.115309, 4.743183, 3.450933], [5.754891, 2.497858, 4.010523], [4.092985, 0.222493, 4.731852], [5.702237, 2.845008, 15.164757], [4.052621, 0.513082, 15.123555], [5.747436, 5.753243, 13.848536], [4.078426, 3.493654, 13.103057], [5.72889, 1.234197, 12.59182], [4.083781, 6.435137, 11.754997], [5.739166, 4.206741, 10.939052], [4.089702, 1.95546, 10.286102], [5.741264, -0.292119, 9.549745], [4.070912, 4.918041, 8.605647], [5.748166, 2.60183, 8.125669], [4.12743, 0.268104, 7.4018], [5.751847, 5.473993, 5.968293], [4.078344, 3.143198, 6.0723], [8.954267, 5.751128, 16.482765], [7.323722, 3.456262, 17.222247], [8.980387, 1.187896, 17.731071], [7.316722, -0.983458, 18.594514], [8.96658, 4.14575, 19.368923], [7.313683, 1.912619, 20.060661], [8.965694, -0.276147, 20.791153], [7.41855, 6.214054, 0.414438], [9.068759, 4.010672, 1.130265], [7.412572, 1.790611, 1.847219], [9.060344, 6.919411, 2.610057], [7.403549, 4.744244, 3.451625], [9.067967, 2.481653, 4.007403], [7.385165, 0.224152, 4.728912], [9.002959, 2.842482, 15.165219], [7.355808, 0.514159, 15.121216], [9.058781, 5.750408, 13.863368], [7.38494, 3.493456, 13.102227], [9.029171, 1.222311, 12.594828], [7.38947, 6.435279, 11.753652], [9.041796, 4.220243, 10.923044], [7.390666, 1.954641, 10.285106], [9.038187, -0.271029, 9.589965], [7.41789, 4.919804, 8.604712], [9.060961, 2.618376, 8.162138], [7.365366, 0.269987, 7.397877], [8.977525, 5.481935, 5.912956], [7.427606, 3.146021, 6.072369]]}, "relaxed_by_dft_angstrom": {"symbols": ["Ta", "Ta", "Ta", "Ta", "Ta", "Ta", "Ta", "Ta", "Ta", "Ta", "Ta", "Ta", "Ta", "Ta", "Ta", "Ta", "Ta", "Ta", "Ta", "Ta", "Ta", "Ta", "Ta", "Ta", "Ta", "Na", "Ta", "Ta", "Ta", "Ta", "Ta", "Ta", "Ta", "Ta", "Ta", "Ta", "Ta", "Ta", "Ta", "Ta", "Ta", "Ta", "Ta", "Ta", "Ta", "Ta", "Ta", "Ta", "Ta", "Ta", "Ta", "Ta", "Ta", "Ta", "Ta", "Ta", "Ta", "Ta", "Ta", "Ta", "Ta", "Ta", "Ta", "Ta", "Ta", "Ta", "Ta", "Ta", "Ta", "Ta", "Ta", "Ta", "Ta", "Ta", "Ta", "Ta", "Ta", "Ta", "Ta", "Ta", "Ta", "Ta", "Ta", "Ta"], "cell": [[9.9156, 0.0, 0.0], [0.0, 7.390652, 0.0], [-0.110173, -1.354953, 21.16825]], "positions": [[2.374393, 5.717405, 16.459735], [0.723067, 3.437473, 17.223873], [2.375712, 1.174114, 17.735236], [0.718504, -0.988564, 18.56598], [2.36489, 4.143112, 19.365051], [0.713242, 1.907586, 20.057226], [2.362814, -0.283451, 20.781385], [0.818752, 6.201391, 0.391921], [2.473104, 4.008282, 1.132385], [0.815547, 1.785026, 1.84512], [2.471931, 6.917211, 2.59779], [0.808834, 4.76321, 3.4425], [2.455441, 2.497434, 3.99271], [0.81206, 0.199729, 4.633756], [2.400306, 2.831506, 15.173734], [0.740102, 0.50352, 15.190571], [2.424809, 5.776778, 13.837962], [0.758024, 3.51857, 13.143642], [2.41572, 1.236774, 12.599266], [0.763444, 6.442266, 11.72598], [2.419004, 4.218696, 10.957711], [0.768783, 1.969886, 10.330409], [2.4359, -0.277031, 9.565847], [0.774554, 4.919436, 8.626134], [2.432706, 2.677762, 8.195231], [0.765438, 0.371289, 7.296313], [2.515293, 5.466362, 5.916186], [0.79214, 3.321278, 6.04291], [5.673726, 5.725922, 16.455828], [4.028297, 3.435288, 17.23554], [5.680664, 1.17283, 17.735915], [4.026249, -0.992709, 18.575388], [5.672385, 4.144547, 19.370762], [4.019313, 1.907051, 20.062088], [5.669488, -0.285295, 20.78441], [4.123197, 6.212297, 0.407824], [5.774843, 4.014181, 1.141203], [4.122868, 1.785211, 1.835188], [5.769897, 6.915474, 2.604286], [4.129671, 4.737921, 3.457115], [5.765816, 2.483171, 4.012044], [4.104091, 0.197713, 4.709015], [5.697925, 2.862249, 15.173413], [4.051086, 0.521223, 15.16292], [5.721029, 5.782018, 13.823104], [4.063273, 3.503666, 13.119511], [5.716396, 1.240767, 12.593201], [4.069149, 6.437647, 11.728434], [5.724721, 4.205991, 10.948542], [4.068782, 1.956436, 10.295892], [5.728273, -0.284437, 9.512757], [4.057527, 4.937214, 8.620904], [5.735153, 2.647141, 8.164309], [4.097229, 0.320669, 7.366125], [5.752488, 5.460733, 6.039796], [4.074477, 3.111266, 6.082697], [8.975398, 5.720038, 16.46055], [7.333132, 3.435652, 17.23513], [8.984566, 1.174371, 17.735192], [7.326458, -0.99289, 18.576493], [8.980027, 4.143283, 19.365225], [7.322584, 1.907327, 20.061859], [8.976844, -0.283266, 20.781466], [7.42949, 6.212618, 0.406769], [9.076281, 4.008382, 1.131763], [7.424064, 1.785129, 1.835051], [9.069649, 6.917379, 2.597246], [7.403749, 4.737383, 3.456286], [9.075287, 2.496025, 3.991822], [7.433443, 0.19514, 4.705897], [8.996874, 2.832605, 15.174113], [7.346144, 0.521954, 15.15909], [9.018183, 5.777059, 13.839281], [7.367894, 3.504235, 13.120149], [9.016826, 1.236857, 12.600381], [7.372687, 6.437147, 11.729929], [9.02946, 4.217544, 10.958335], [7.383169, 1.956247, 10.298286], [9.01765, -0.277797, 9.56945], [7.4109, 4.936668, 8.62205], [9.03869, 2.673067, 8.198584], [7.357931, 0.317514, 7.364701], [8.990252, 5.462981, 5.914802], [7.429217, 3.10733, 6.083724]]}}, {"cell": "Σ5(210) tilt boundary with one Na", "site": "in place of one Ta, 0.0 Å from site 2, 12 neighbours at 2.78–3.32 Å and the next at 4.44", "energy_from_the_grain_eV": -0.686, "k_mesh": [3, 5, 2], "energy_eV": -826850.2776527301, "stress_GPa": [[0.4981, 0.0005, -0.1914], [0.0005, 0.7775, 0.3328], [-0.1914, 0.3328, 0.4098]], "total_site_moment_bohr_magnetons": 0.0, "start_made_by": "relaxation in the learned potential PET-OMat", "start_angstrom": {"symbols": ["Ta", "Ta", "Ta", "Ta", "Ta", "Ta", "Ta", "Ta", "Ta", "Ta", "Ta", "Ta", "Ta", "Ta", "Ta", "Ta", "Ta", "Ta", "Ta", "Ta", "Ta", "Ta", "Ta", "Ta", "Ta", "Ta", "Ta", "Na", "Ta", "Ta", "Ta", "Ta", "Ta", "Ta", "Ta", "Ta", "Ta", "Ta", "Ta", "Ta", "Ta", "Ta", "Ta", "Ta", "Ta", "Ta", "Ta", "Ta", "Ta", "Ta", "Ta", "Ta", "Ta", "Ta", "Ta", "Ta", "Ta", "Ta", "Ta", "Ta", "Ta", "Ta", "Ta", "Ta", "Ta", "Ta", "Ta", "Ta", "Ta", "Ta", "Ta", "Ta", "Ta", "Ta", "Ta", "Ta", "Ta", "Ta", "Ta", "Ta", "Ta", "Ta", "Ta", "Ta"], "cell": [[9.9156, 0.0, 0.0], [0.0, 7.390652, 0.0], [-0.110173, -1.354953, 21.16825]], "positions": [[2.348304, 5.742949, 16.464299], [0.712692, 3.463802, 17.216449], [2.367657, 1.202079, 17.738864], [0.706572, -0.961846, 18.576468], [2.354476, 4.174561, 19.366436], [0.701529, 1.946342, 20.058996], [2.352903, -0.249467, 20.77601], [0.805526, 6.247785, 0.407237], [2.457062, 4.053845, 1.151665], [0.800194, 1.820359, 1.822108], [2.454765, 6.972375, 2.624204], [0.799811, 4.83133, 3.421636], [2.450452, 2.530373, 3.912181], [0.774961, 0.233642, 4.704908], [2.400492, 2.820564, 15.162295], [0.740933, 0.493752, 15.185556], [2.45498, 5.719956, 13.837143], [0.775628, 3.430655, 13.104858], [2.426468, 1.15085, 12.608655], [0.780895, 6.344917, 11.70939], [2.435078, 4.102803, 10.930524], [0.785206, 1.843353, 10.295973], [2.444932, -0.376037, 9.488863], [0.784755, 4.845509, 8.67054], [2.444322, 2.545199, 8.191491], [0.809381, 0.254, 7.399009], [2.524905, 5.718604, 6.066783], [0.794353, 3.310405, 6.043776], [5.653357, 5.742762, 16.464616], [4.018997, 3.464824, 17.218655], [5.672432, 1.203139, 17.739728], [4.01242, -0.959363, 18.575579], [5.659828, 4.175537, 19.369608], [4.005564, 1.947372, 20.06551], [5.656486, -0.244971, 20.792348], [4.109752, 6.246773, 0.418384], [5.761924, 4.065137, 1.138774], [4.12344, 1.828679, 1.834087], [5.753984, 6.956111, 2.630122], [4.093703, 4.803821, 3.477741], [5.750331, 2.566568, 4.029186], [4.092062, 0.321739, 4.732704], [5.702111, 2.8208, 15.159887], [4.046533, 0.491323, 15.188924], [5.76018, 5.718433, 13.834141], [4.080743, 3.436133, 13.097328], [5.727865, 1.15547, 12.589156], [4.086496, 6.343227, 11.69705], [5.741451, 4.109471, 10.941076], [4.110668, 1.85252, 10.28313], [5.745216, -0.383014, 9.486059], [4.085698, 4.822956, 8.621866], [5.752261, 2.581644, 8.074732], [4.116604, 0.348316, 7.369681], [5.751762, 5.538555, 6.050554], [4.039172, 3.277107, 6.052952], [8.957769, 5.742859, 16.464232], [7.321802, 3.464623, 17.218871], [8.97721, 1.201991, 17.738918], [7.3165, -0.959335, 18.575863], [8.965235, 4.17451, 19.366608], [7.313338, 1.947192, 20.065552], [8.960795, -0.249529, 20.775882], [7.416549, 6.247185, 0.418698], [9.067593, 4.054176, 1.152835], [7.390661, 1.828756, 1.83413], [9.053617, 6.972532, 2.623755], [7.418244, 4.803788, 3.478257], [9.053176, 2.533882, 3.907862], [7.380073, 0.327571, 4.732733], [9.002958, 2.820588, 15.162221], [7.350547, 0.491862, 15.188771], [9.064591, 5.719072, 13.837175], [7.386974, 3.435575, 13.096834], [9.028912, 1.150548, 12.607846], [7.391268, 6.342989, 11.696638], [9.048901, 4.102337, 10.93017], [7.374746, 1.852002, 10.282597], [9.045851, -0.376493, 9.488033], [7.404492, 4.821073, 8.622402], [9.057396, 2.54153, 8.190223], [7.410492, 0.343543, 7.369017], [8.974983, 5.718735, 6.071208], [7.464439, 3.275928, 6.051165]]}, "relaxed_by_dft_angstrom": {"symbols": ["Ta", "Ta", "Ta", "Ta", "Ta", "Ta", "Ta", "Ta", "Ta", "Ta", "Ta", "Ta", "Ta", "Ta", "Ta", "Ta", "Ta", "Ta", "Ta", "Ta", "Ta", "Ta", "Ta", "Ta", "Ta", "Ta", "Ta", "Na", "Ta", "Ta", "Ta", "Ta", "Ta", "Ta", "Ta", "Ta", "Ta", "Ta", "Ta", "Ta", "Ta", "Ta", "Ta", "Ta", "Ta", "Ta", "Ta", "Ta", "Ta", "Ta", "Ta", "Ta", "Ta", "Ta", "Ta", "Ta", "Ta", "Ta", "Ta", "Ta", "Ta", "Ta", "Ta", "Ta", "Ta", "Ta", "Ta", "Ta", "Ta", "Ta", "Ta", "Ta", "Ta", "Ta", "Ta", "Ta", "Ta", "Ta", "Ta", "Ta", "Ta", "Ta", "Ta", "Ta"], "cell": [[9.9156, 0.0, 0.0], [0.0, 7.390652, 0.0], [-0.110173, -1.354953, 21.16825]], "positions": [[2.373687, 5.746877, 16.470551], [0.722102, 3.468892, 17.216818], [2.374393, 1.200962, 17.733358], [0.717726, -0.962497, 18.580328], [2.364961, 4.174367, 19.36575], [0.7125, 1.949592, 20.057286], [2.363119, -0.244576, 20.777519], [0.818583, 6.259508, 0.39634], [2.469759, 4.056986, 1.145145], [0.815497, 1.829352, 1.827296], [2.480192, 6.976961, 2.606986], [0.810196, 4.831031, 3.421928], [2.479287, 2.551448, 3.907518], [0.809727, 0.174098, 4.704925], [2.392689, 2.824397, 15.163239], [0.740732, 0.49459, 15.160963], [2.412145, 5.712334, 13.845142], [0.759387, 3.432048, 13.10405], [2.41456, 1.166166, 12.599115], [0.763897, 6.369543, 11.73141], [2.420706, 4.122793, 10.941672], [0.768371, 1.874201, 10.280598], [2.437879, -0.353296, 9.521672], [0.773514, 4.861628, 8.676256], [2.443903, 2.575623, 8.194751], [0.774412, 0.202378, 7.40721], [2.533455, 5.624348, 6.046802], [0.791695, 3.212023, 6.047428], [5.672678, 5.734285, 16.469451], [4.027357, 3.462403, 17.218755], [5.679942, 1.199513, 17.730036], [4.022532, -0.960779, 18.575836], [5.67163, 4.178505, 19.364046], [4.015446, 1.948834, 20.060914], [5.66924, -0.244107, 20.783513], [4.121831, 6.250281, 0.412434], [5.774328, 4.067257, 1.135518], [4.142783, 1.82539, 1.820414], [5.769632, 6.958911, 2.620957], [4.118837, 4.80254, 3.459665], [5.763986, 2.561435, 4.006104], [4.111688, 0.321958, 4.741077], [5.698541, 2.820801, 15.166999], [4.045047, 0.493926, 15.153733], [5.725477, 5.731873, 13.843162], [4.066034, 3.44153, 13.106464], [5.717376, 1.173382, 12.591441], [4.069119, 6.362686, 11.720086], [5.72523, 4.13406, 10.949427], [4.095214, 1.871794, 10.292852], [5.728891, -0.365636, 9.507534], [4.084436, 4.831931, 8.636113], [5.735614, 2.585714, 8.105691], [4.074756, 0.344483, 7.376112], [5.749485, 5.532181, 6.041199], [4.060772, 3.218868, 6.055113], [8.971611, 5.747443, 16.47026], [7.332568, 3.462646, 17.218578], [8.985569, 1.20091, 17.733147], [7.328681, -0.960608, 18.576007], [8.978389, 4.17416, 19.366225], [7.32562, 1.94876, 20.060565], [8.975323, -0.244834, 20.777112], [7.429559, 6.249655, 0.411879], [9.079559, 4.056849, 1.146295], [7.40322, 1.825426, 1.820048], [9.059177, 6.977946, 2.60581], [7.415613, 4.801031, 3.461665], [9.05573, 2.551746, 3.903281], [7.425313, 0.323829, 4.738488], [9.004824, 2.825117, 15.163052], [7.352549, 0.495321, 15.154703], [9.038193, 5.712226, 13.845028], [7.368764, 3.440997, 13.105679], [9.020102, 1.16602, 12.598457], [7.375117, 6.362996, 11.718888], [9.029815, 4.123087, 10.942262], [7.357198, 1.871635, 10.292556], [9.019347, -0.353844, 9.520038], [7.379952, 4.833815, 8.637988], [9.020053, 2.574548, 8.190971], [7.384955, 0.343229, 7.37304], [8.966814, 5.625879, 6.060169], [7.438793, 3.221437, 6.049498]]}}, {"cell": "Σ5(210) tilt boundary with one Na", "site": "in place of one Ta, 0.0 Å from site 1, 16 neighbours at 2.93–3.81 Å and the next at 4.82", "energy_from_the_grain_eV": -0.681, "k_mesh": [3, 5, 2], "energy_eV": -826850.2729298891, "stress_GPa": [[0.1606, 0.0005, -0.1961], [0.0005, 0.7007, 0.319], [-0.1961, 0.319, 0.4132]], "total_site_moment_bohr_magnetons": 0.0, "start_made_by": "relaxation in the learned potential PET-OMat", "start_angstrom": {"symbols": ["Ta", "Ta", "Ta", "Ta", "Ta", "Ta", "Ta", "Ta", "Ta", "Ta", "Ta", "Ta", "Ta", "Ta", "Ta", "Ta", "Ta", "Ta", "Ta", "Ta", "Ta", "Ta", "Ta", "Ta", "Ta", "Ta", "Ta", "Ta", "Ta", "Ta", "Ta", "Ta", "Ta", "Ta", "Ta", "Ta", "Ta", "Ta", "Ta", "Ta", "Ta", "Ta", "Ta", "Na", "Ta", "Ta", "Ta", "Ta", "Ta", "Ta", "Ta", "Ta", "Ta", "Ta", "Ta", "Ta", "Ta", "Ta", "Ta", "Ta", "Ta", "Ta", "Ta", "Ta", "Ta", "Ta", "Ta", "Ta", "Ta", "Ta", "Ta", "Ta", "Ta", "Ta", "Ta", "Ta", "Ta", "Ta", "Ta", "Ta", "Ta", "Ta", "Ta", "Ta"], "cell": [[9.9156, 0.0, 0.0], [0.0, 7.390652, 0.0], [-0.110173, -1.354953, 21.16825]], "positions": [[2.297598, 5.730318, 16.500516], [0.715349, 3.461364, 17.213106], [2.383088, 1.214992, 17.780225], [0.714849, -0.955678, 18.603239], [2.354577, 4.171815, 19.378774], [0.712235, 1.949292, 20.078549], [2.358984, -0.242686, 20.806922], [0.815514, 6.248283, 0.429108], [2.467975, 4.060018, 1.153963], [0.81206, 1.826955, 1.850237], [2.459165, 6.961497, 2.638243], [0.805301, 4.801414, 3.473601], [2.45554, 2.53968, 3.996342], [0.798176, 0.263738, 4.738164], [2.387929, 2.868247, 15.15764], [0.716067, 0.496703, 15.144309], [2.370991, 5.713635, 13.792362], [0.75451, 3.448586, 13.101993], [2.419231, 1.197245, 12.53609], [0.765027, 6.381825, 11.690814], [2.412268, 4.136591, 10.930129], [0.773707, 1.892456, 10.257295], [2.424106, -0.346648, 9.484026], [0.776864, 4.844174, 8.613803], [2.433173, 2.577557, 8.099097], [0.778297, 0.292809, 7.365965], [2.44475, 5.521347, 6.030584], [0.78955, 3.197889, 6.048466], [5.742365, 5.735239, 16.518754], [4.025259, 3.526021, 17.245599], [5.670795, 1.222019, 17.791076], [4.017238, -0.968098, 18.631763], [5.681305, 4.175018, 19.379313], [4.016311, 1.944648, 20.078544], [5.669374, -0.241582, 20.807944], [4.120353, 6.252438, 0.434086], [5.770739, 4.060832, 1.154482], [4.11612, 1.827731, 1.855248], [5.764827, 6.961939, 2.638416], [4.111341, 4.801977, 3.473508], [5.762408, 2.539835, 3.997033], [4.103822, 0.264946, 4.737901], [5.704609, 2.869741, 15.16436], [4.047514, 0.429907, 15.155756], [5.795393, 5.712685, 13.808558], [4.068715, 3.502302, 13.069313], [5.713741, 1.190351, 12.545086], [4.076683, 6.368406, 11.668835], [5.739353, 4.133954, 10.92942], [4.076336, 1.887217, 10.258957], [5.733979, -0.347286, 9.484024], [4.083185, 4.8485, 8.609974], [5.737206, 2.576972, 8.099742], [4.083031, 0.294148, 7.362519], [5.751023, 5.52052, 6.031503], [4.097229, 3.200207, 6.04851], [8.980823, 5.7576, 16.473182], [7.340073, 3.467297, 17.213923], [8.983914, 1.210696, 17.749168], [7.331178, -0.952404, 18.603623], [8.975435, 4.172883, 19.378682], [7.320932, 1.951499, 20.081837], [8.971583, -0.246371, 20.802016], [7.425706, 6.248751, 0.430445], [9.077548, 4.058273, 1.149452], [7.4199, 1.827244, 1.850947], [9.07004, 6.961897, 2.636433], [7.417039, 4.801774, 3.473869], [9.066803, 2.539183, 3.993767], [7.410066, 0.264096, 4.738503], [9.004494, 2.813591, 15.160961], [7.378629, 0.496866, 15.164735], [9.03596, 5.739399, 13.832696], [7.378889, 3.44475, 13.103074], [9.023336, 1.186662, 12.572773], [7.380805, 6.37926, 11.690061], [9.033422, 4.136249, 10.930502], [7.378919, 1.891071, 10.25875], [9.037328, -0.349735, 9.489602], [7.389156, 4.844254, 8.614509], [9.042452, 2.573318, 8.104568], [7.387294, 0.292491, 7.36619], [9.055609, 5.520846, 6.031464], [7.404917, 3.197754, 6.048886]]}, "relaxed_by_dft_angstrom": {"symbols": ["Ta", "Ta", "Ta", "Ta", "Ta", "Ta", "Ta", "Ta", "Ta", "Ta", "Ta", "Ta", "Ta", "Ta", "Ta", "Ta", "Ta", "Ta", "Ta", "Ta", "Ta", "Ta", "Ta", "Ta", "Ta", "Ta", "Ta", "Ta", "Ta", "Ta", "Ta", "Ta", "Ta", "Ta", "Ta", "Ta", "Ta", "Ta", "Ta", "Ta", "Ta", "Ta", "Ta", "Na", "Ta", "Ta", "Ta", "Ta", "Ta", "Ta", "Ta", "Ta", "Ta", "Ta", "Ta", "Ta", "Ta", "Ta", "Ta", "Ta", "Ta", "Ta", "Ta", "Ta", "Ta", "Ta", "Ta", "Ta", "Ta", "Ta", "Ta", "Ta", "Ta", "Ta", "Ta", "Ta", "Ta", "Ta", "Ta", "Ta", "Ta", "Ta", "Ta", "Ta"], "cell": [[9.9156, 0.0, 0.0], [0.0, 7.390652, 0.0], [-0.110173, -1.354953, 21.16825]], "positions": [[2.306634, 5.757226, 16.509367], [0.718855, 3.455875, 17.22792], [2.382822, 1.217247, 17.763385], [0.712852, -0.957079, 18.591767], [2.360153, 4.168822, 19.3825], [0.713068, 1.941941, 20.073056], [2.35726, -0.243721, 20.809663], [0.815738, 6.245367, 0.42718], [2.469501, 4.061272, 1.150633], [0.817236, 1.829997, 1.84497], [2.461952, 6.966308, 2.631163], [0.807009, 4.803571, 3.47899], [2.461126, 2.540872, 3.995001], [0.81172, 0.263748, 4.736485], [2.396627, 2.889755, 15.163101], [0.735927, 0.519086, 15.169047], [2.361983, 5.7348, 13.798276], [0.757397, 3.439563, 13.088603], [2.424989, 1.190793, 12.554884], [0.763896, 6.374401, 11.689736], [2.415999, 4.127918, 10.929173], [0.766717, 1.881682, 10.262382], [2.41929, -0.350082, 9.476951], [0.773317, 4.840557, 8.616601], [2.427531, 2.576878, 8.104493], [0.769486, 0.291551, 7.366328], [2.443368, 5.515451, 6.04554], [0.7899, 3.188407, 6.046284], [5.734369, 5.753784, 16.511963], [4.026143, 3.521567, 17.260096], [5.671388, 1.217437, 17.768248], [4.021685, -0.972885, 18.63666], [5.678085, 4.168344, 19.382867], [4.018151, 1.943199, 20.072723], [5.675926, -0.243512, 20.81033], [4.123142, 6.250302, 0.429872], [5.774713, 4.061215, 1.151113], [4.120865, 1.831658, 1.850283], [5.77207, 6.965969, 2.631787], [4.113375, 4.806157, 3.475652], [5.765078, 2.540482, 3.995761], [4.11837, 0.261872, 4.735627], [5.694113, 2.889448, 15.162393], [4.045675, 0.465613, 15.15856], [5.782705, 5.73945, 13.801215], [4.065566, 3.496639, 13.063105], [5.704322, 1.190986, 12.560839], [4.071232, 6.358347, 11.660833], [5.729959, 4.128334, 10.929954], [4.073284, 1.882427, 10.259708], [5.733672, -0.349822, 9.479018], [4.081437, 4.841309, 8.61682], [5.73475, 2.577054, 8.105413], [4.075741, 0.302039, 7.360769], [5.751206, 5.51382, 6.041703], [4.096818, 3.196547, 6.049289], [8.973377, 5.741411, 16.466597], [7.335163, 3.452712, 17.229116], [8.985536, 1.204193, 17.745851], [7.332474, -0.959143, 18.594857], [8.977127, 4.169812, 19.376883], [7.323569, 1.941647, 20.073381], [8.974985, -0.251315, 20.791897], [7.430541, 6.245525, 0.427648], [9.079735, 4.057331, 1.151146], [7.424189, 1.829717, 1.845211], [9.075072, 6.964331, 2.630482], [7.419078, 4.803423, 3.479011], [9.070899, 2.5401, 3.992586], [7.426396, 0.26327, 4.736699], [9.00394, 2.839811, 15.15798], [7.355492, 0.519087, 15.157672], [9.036106, 5.734181, 13.82897], [7.372184, 3.443407, 13.091155], [9.021376, 1.183759, 12.578355], [7.37694, 6.376473, 11.693864], [9.030172, 4.131752, 10.935425], [7.380023, 1.882262, 10.262964], [9.033407, -0.354164, 9.494819], [7.388812, 4.840669, 8.616635], [9.038893, 2.570861, 8.104229], [7.378471, 0.292327, 7.366436], [9.054949, 5.51189, 6.045596], [7.404282, 3.187881, 6.046856]]}}], "run_times": ["r²SCAN equation of state in the DFT code (1 atoms): 13 s on 16 vCPUs (Intel Xeon).", "vibrations with the learned potential PET-OMat (128 atoms): 99 s on 16 vCPUs (AMD EPYC).", "search for sites, and vibrations, with the learned potential PET-OMat, 4 runs (80 to 128 atoms): 123 to 292 s each on 16 vCPUs (AMD EPYC).", "r²SCAN relaxation, 13 runs (80 to 128 atoms): 41 to 1,173 s each on 16 vCPUs (AMD EPYC, Intel Xeon).", "search for the boundary's structure with the learned potential PET-OMat, 3 runs (80 to 108 atoms): 35 to 61 s each on 16 vCPUs (AMD EPYC)."]}